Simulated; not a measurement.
{"material": "Ru in Ta at 700 K", "family": "solutes at the grain boundaries of liners, plugs and other chip metals", "design": {"metal": "Ta", "solute": "Ru", "kelvin": 700}, "subject": "A solute's segregation to high-angle grain boundaries of a metal", "method": "The DFT code: r²SCAN with PAW at 420 eV and Gaussian smearing of 0.2 eV, extrapolated to none, with spin where the host is Co, and a starting spin on solutes that may keep one. One solute lies in a crystal of 96 to 128 atoms, or at one of three high-angle boundaries in a periodic bicrystal of 80 to 112. The learned potential PET-OMat (or PET-MAD, for Ti, and for O and F in Co, Mo and W) picks up to four sites at each, and DFT relaxes them. The boundaries' widths, the harmonic vibrations and the thermal expansion come from such a potential. White and Coghlan's isotherm combines the sites. Each energy is corrected, from DFT's stress, for the strain that the cell would release if the grain could swell or the boundary widen. The boundary's stiffness is the potential's.", "check_against_measurements": {"summary": "No usable free energy of one solute was found measured in any of these metals, so the checks are on others. On fourteen pairs in Cu, Ni, Al, Pt and Nb, the change between two solutes was 0.28 eV off, against 0.46 for predicting no change, and on ten in Fe it was 0.55 against 0.35, mostly since P and S were 1.1 and 0.7 eV too strong, with nearly every large change in the right direction. The measured values were about 0.6 of ours, so the error grows with the strength. Four pairs in hcp metals were checked, which is too few for a verdict. Ca and Y in Mg (−0.37 and −0.25 eV) were near the −0.32 and −0.27 that we derived from single boundaries' profiles (Mouhib 2024, whose own value from the peak is about −0.16, and Robson 2016). Co and Cr in Zr were too strong by 1.2 and 0.5 eV, against tracer diffusion's −0.07 and 0 (Corvalán Moya 2007), and the cause is unchecked. In an as-grown Ru film, which needn't be at equilibrium, one impurity that segregates in our calculation wasn't enriched at the boundaries (Wang and co-workers). Nothing checks the deepest site or the added volume, and the clean boundaries' energies, which the reports print, failed a check against hot metals, by threefold in W and Mo.", "properties": {"free energy of segregation to the boundaries": {"bar": "unchecked", "least_change_taken_as_resolved": "0.7 eV"}}, "failed": {"a clean boundary's energy": "an error in a change of 0.60 in the logarithm, against a bar of 0.30 and 0.50 for predicting no change"}}, "limits": "Three ordered boundaries stand for a polycrystal's. The sites fill independently, so solutes neither attract nor repel one another, beyond their own images 5 to 10 Å away. Whether the solute would dissolve or precipitate isn't tested. A site is set aside if the boundary rebuilds around it and stays so without the solute. In the small cell one grain can slide about 1 Å towards a solute. Such sites are kept, and their number is rough. A solute with no preference comes out near −0.05 eV, since the sites that are counted can make several monolayers. The boundaries in Ti, hcp Co and Au include twins or other boundaries of low energy, since some that are more general rebuild in the potential. r²SCAN in the DFT code gives hcp Co a fault of −75 mJ/m², against a measured 27 (Korner 1983), and magnetises Pd, which is held nonmagnetic here. The causes are unchecked. A solute with spin starts from one state in each cell, and no lower one is sought. In test cells of non-magnetic metals, of which only Cu's had a grain boundary, other starts lowered none by more than 0.13 eV, except Co in Au (0.7 eV). At the twist boundaries of Ti and hcp Co, the k-mesh lacks some of the cell's symmetry along its long axis, which the DFT code may warn of. The effect wasn't measured.", "values": [{"property": "volume that one dissolved atom adds", "value": -5.718, "unit": "Å³"}, {"property": "free energy of segregation to the boundaries", "value": -0.285, "unit": "eV"}, {"property": "segregation energy at the deepest site that was calculated", "value": -0.154, "unit": "eV"}], "free_energy_of_segregation_eV_by_kelvin": {"400": -0.197, "500": -0.223, "600": -0.252, "700": -0.285, "800": -0.32, "900": -0.357}, "report": "Ta is bcc here, with a = 3.305 Å and a bulk modulus of 202 GPa.\nIn the grain, Ru (in place of one Ta, 14 neighbours at 2.80–3.34 Å and the next at 4.66) changes the volume by -5.72 Å³, or -32% of one Ta atom's. The learned potential PET-OMat relaxed that cell, and r²SCAN's forces on it were too small to ask for a further step.\nThe energy to move one Ru from the grain to each site, without vibrations, so that a negative one attracts it. The learned potential PET-OMat picked and first relaxed these sites, and r²SCAN in the DFT code relaxed them further wherever its forces asked for that. A site's number names a place in that clean boundary, and is the same for every solute in this metal. Its count can take in other sites that are nearly alike.\n  Σ11(332) tilt, clean 1.24 J/m² at 0 K:\n    +0.12 eV, counted as 15.6 sites/nm² (in place of one Ta, 0.3 Å from site 3, 12 neighbours at 2.55–3.26 Å and the next at 4.25)\n    +0.14 eV, counted as 15.6 sites/nm² (in place of one Ta, with the grains slid, 14 neighbours at 2.77–3.36 Å and the next at 4.60)\n    +0.16 eV, counted as 7.8 sites/nm² (in place of one Ta, 0.0 Å from site 5, 14 neighbours at 2.57–3.62 Å and the next at 4.53)\n  Σ5(310) tilt, clean 1.55 J/m² at 0 K:\n    -0.08 eV, counted as 11.6 sites/nm² (in place of one Ta, 0.1 Å from site 2, 13 neighbours at 2.57–3.45 Å and the next at 4.49)\n    +0.10 eV, counted as 11.6 sites/nm² (in place of one Ta, 0.0 Å from site 4, with like sites only 2.81 Å apart, 14 neighbours at 2.69–3.50 Å and the next at 4.53)\n    +0.16 eV, counted as 11.6 sites/nm² (interstitial, with like sites only 2.80 Å apart, 10 neighbours at 2.40–3.27 Å and the next at 3.98)\n    +0.21 eV, counted as 11.6 sites/nm² (in place of one Ta, 0.1 Å from site 3, 13 neighbours at 2.73–3.38 Å and the next at 3.86)\n  Σ5(210) tilt, clean 1.50 J/m² at 0 K:\n    -0.15 eV, counted as 8.2 sites/nm² (in place of one Ta, 0.1 Å from site 4, 12 neighbours at 2.61–3.30 Å and the next at 3.78)\n    -0.09 eV, counted as 4.1 sites/nm² (in place of one Ta, 0.0 Å from site 2, 12 neighbours at 2.63–3.31 Å and the next at 4.39)\n    -0.04 eV, counted as 4.1 sites/nm² (in place of one Ta, 0.2 Å from site 3, with like sites only 2.63 Å apart, 12 neighbours at 2.53–3.33 Å and the next at 4.32)\n    +0.29 eV, counted as 4.1 sites/nm² (interstitial, 10 neighbours at 2.50–3.26 Å and the next at 4.07)\nTo the three boundaries together, at 700 K and a quarter of a monolayer, the free energy of segregation is -0.28 eV. It would be -0.08 without the vibrations and thermal expansion, which are the learned potential's, on the structures that it relaxed.", "cells": [{"cell": "clean grain", "k_mesh": [4, 4, 4], "energy_eV": -1272872.4726593425, "stress_GPa": [[-0.051, 0.0, -0.0], [0.0, -0.051, 0.0], [-0.0, 0.0, -0.051]], "total_site_moment_bohr_magnetons": 0.0, "start_made_by": "the ideal lattice", "start_angstrom": {"symbols": ["Ta", "Ta", "Ta", "Ta", "Ta", "Ta", "Ta", "Ta", "Ta", "Ta", "Ta", "Ta", "Ta", "Ta", "Ta", "Ta", "Ta", "Ta", "Ta", "Ta", "Ta", "Ta", "Ta", "Ta", "Ta", "Ta", "Ta", "Ta", "Ta", "Ta", "Ta", "Ta", "Ta", "Ta", "Ta", "Ta", "Ta", "Ta", "Ta", "Ta", "Ta", "Ta", "Ta", "Ta", "Ta", "Ta", "Ta", "Ta", "Ta", "Ta", "Ta", "Ta", "Ta", "Ta", "Ta", "Ta", "Ta", "Ta", "Ta", "Ta", "Ta", "Ta", "Ta", "Ta", "Ta", "Ta", "Ta", "Ta", "Ta", "Ta", "Ta", "Ta", "Ta", "Ta", "Ta", "Ta", "Ta", "Ta", "Ta", "Ta", "Ta", "Ta", "Ta", "Ta", "Ta", "Ta", "Ta", "Ta", "Ta", "Ta", "Ta", "Ta", "Ta", "Ta", "Ta", "Ta", "Ta", "Ta", "Ta", "Ta", "Ta", "Ta", "Ta", "Ta", "Ta", "Ta", "Ta", "Ta", "Ta", "Ta", "Ta", "Ta", "Ta", "Ta", "Ta", "Ta", "Ta", "Ta", "Ta", "Ta", "Ta", "Ta", "Ta", "Ta", "Ta", "Ta", "Ta", "Ta"], "cell": [[13.2208, 0.0, 0.0], [0.0, 13.2208, 0.0], [0.0, 0.0, 13.2208]], "positions": [[0.0, 0.0, 0.0], [1.6526, 1.6526, 1.6526], [0.0, 0.0, 3.3052], [1.6526, 1.6526, 4.9578], [0.0, 0.0, 6.6104], [1.6526, 1.6526, 8.263], [0.0, 0.0, 9.9156], [1.6526, 1.6526, 11.5682], [0.0, 3.3052, 0.0], [1.6526, 4.9578, 1.6526], [0.0, 3.3052, 3.3052], [1.6526, 4.9578, 4.9578], [0.0, 3.3052, 6.6104], [1.6526, 4.9578, 8.263], [0.0, 3.3052, 9.9156], [1.6526, 4.9578, 11.5682], [0.0, 6.6104, 0.0], [1.6526, 8.263, 1.6526], [0.0, 6.6104, 3.3052], [1.6526, 8.263, 4.9578], [0.0, 6.6104, 6.6104], [1.6526, 8.263, 8.263], [0.0, 6.6104, 9.9156], [1.6526, 8.263, 11.5682], [0.0, 9.9156, 0.0], [1.6526, 11.5682, 1.6526], [0.0, 9.9156, 3.3052], [1.6526, 11.5682, 4.9578], [0.0, 9.9156, 6.6104], [1.6526, 11.5682, 8.263], [0.0, 9.9156, 9.9156], [1.6526, 11.5682, 11.5682], [3.3052, 0.0, 0.0], [4.9578, 1.6526, 1.6526], [3.3052, 0.0, 3.3052], [4.9578, 1.6526, 4.9578], [3.3052, 0.0, 6.6104], [4.9578, 1.6526, 8.263], [3.3052, 0.0, 9.9156], [4.9578, 1.6526, 11.5682], [3.3052, 3.3052, 0.0], [4.9578, 4.9578, 1.6526], [3.3052, 3.3052, 3.3052], [4.9578, 4.9578, 4.9578], [3.3052, 3.3052, 6.6104], [4.9578, 4.9578, 8.263], [3.3052, 3.3052, 9.9156], [4.9578, 4.9578, 11.5682], [3.3052, 6.6104, 0.0], [4.9578, 8.263, 1.6526], [3.3052, 6.6104, 3.3052], [4.9578, 8.263, 4.9578], [3.3052, 6.6104, 6.6104], [4.9578, 8.263, 8.263], [3.3052, 6.6104, 9.9156], [4.9578, 8.263, 11.5682], [3.3052, 9.9156, 0.0], [4.9578, 11.5682, 1.6526], [3.3052, 9.9156, 3.3052], [4.9578, 11.5682, 4.9578], [3.3052, 9.9156, 6.6104], [4.9578, 11.5682, 8.263], [3.3052, 9.9156, 9.9156], [4.9578, 11.5682, 11.5682], [6.6104, 0.0, 0.0], [8.263, 1.6526, 1.6526], [6.6104, 0.0, 3.3052], [8.263, 1.6526, 4.9578], [6.6104, 0.0, 6.6104], [8.263, 1.6526, 8.263], [6.6104, 0.0, 9.9156], [8.263, 1.6526, 11.5682], [6.6104, 3.3052, 0.0], [8.263, 4.9578, 1.6526], [6.6104, 3.3052, 3.3052], [8.263, 4.9578, 4.9578], [6.6104, 3.3052, 6.6104], [8.263, 4.9578, 8.263], [6.6104, 3.3052, 9.9156], [8.263, 4.9578, 11.5682], [6.6104, 6.6104, 0.0], [8.263, 8.263, 1.6526], [6.6104, 6.6104, 3.3052], [8.263, 8.263, 4.9578], [6.6104, 6.6104, 6.6104], [8.263, 8.263, 8.263], [6.6104, 6.6104, 9.9156], [8.263, 8.263, 11.5682], [6.6104, 9.9156, 0.0], [8.263, 11.5682, 1.6526], [6.6104, 9.9156, 3.3052], [8.263, 11.5682, 4.9578], [6.6104, 9.9156, 6.6104], [8.263, 11.5682, 8.263], [6.6104, 9.9156, 9.9156], [8.263, 11.5682, 11.5682], [9.9156, 0.0, 0.0], [11.5682, 1.6526, 1.6526], [9.9156, 0.0, 3.3052], [11.5682, 1.6526, 4.9578], [9.9156, 0.0, 6.6104], [11.5682, 1.6526, 8.263], [9.9156, 0.0, 9.9156], [11.5682, 1.6526, 11.5682], [9.9156, 3.3052, 0.0], [11.5682, 4.9578, 1.6526], [9.9156, 3.3052, 3.3052], [11.5682, 4.9578, 4.9578], [9.9156, 3.3052, 6.6104], [11.5682, 4.9578, 8.263], [9.9156, 3.3052, 9.9156], [11.5682, 4.9578, 11.5682], [9.9156, 6.6104, 0.0], [11.5682, 8.263, 1.6526], [9.9156, 6.6104, 3.3052], [11.5682, 8.263, 4.9578], [9.9156, 6.6104, 6.6104], [11.5682, 8.263, 8.263], [9.9156, 6.6104, 9.9156], [11.5682, 8.263, 11.5682], [9.9156, 9.9156, 0.0], [11.5682, 11.5682, 1.6526], [9.9156, 9.9156, 3.3052], [11.5682, 11.5682, 4.9578], [9.9156, 9.9156, 6.6104], [11.5682, 11.5682, 8.263], [9.9156, 9.9156, 9.9156], [11.5682, 11.5682, 11.5682]]}, "relaxed_by_dft_angstrom": {"symbols": ["Ta", "Ta", "Ta", "Ta", "Ta", "Ta", "Ta", "Ta", "Ta", "Ta", "Ta", "Ta", "Ta", "Ta", "Ta", "Ta", "Ta", "Ta", "Ta", "Ta", "Ta", "Ta", "Ta", "Ta", "Ta", "Ta", "Ta", "Ta", "Ta", "Ta", "Ta", "Ta", "Ta", "Ta", "Ta", "Ta", "Ta", "Ta", "Ta", "Ta", "Ta", "Ta", "Ta", "Ta", "Ta", "Ta", "Ta", "Ta", "Ta", "Ta", "Ta", "Ta", "Ta", "Ta", "Ta", "Ta", "Ta", "Ta", "Ta", "Ta", "Ta", "Ta", "Ta", "Ta", "Ta", "Ta", "Ta", "Ta", "Ta", "Ta", "Ta", "Ta", "Ta", "Ta", "Ta", "Ta", "Ta", "Ta", "Ta", "Ta", "Ta", "Ta", "Ta", "Ta", "Ta", "Ta", "Ta", "Ta", "Ta", "Ta", "Ta", "Ta", "Ta", "Ta", "Ta", "Ta", "Ta", "Ta", "Ta", "Ta", "Ta", "Ta", "Ta", "Ta", "Ta", "Ta", "Ta", "Ta", "Ta", "Ta", "Ta", "Ta", "Ta", "Ta", "Ta", "Ta", "Ta", "Ta", "Ta", "Ta", "Ta", "Ta", "Ta", "Ta", "Ta", "Ta", "Ta", "Ta"], "cell": [[13.2208, 0.0, 0.0], [0.0, 13.2208, 0.0], [0.0, 0.0, 13.2208]], "positions": [[-0.0, -0.0, -0.0], [1.6526, 1.6526, 1.6526], [-0.0, -0.0, 3.3052], [1.6526, 1.6526, 4.9578], [-0.0, -0.0, 6.6104], [1.6526, 1.6526, 8.263], [-0.0, -0.0, 9.9156], [1.6526, 1.6526, 11.5682], [-0.0, 3.3052, -0.0], [1.6526, 4.9578, 1.6526], [-0.0, 3.3052, 3.3052], [1.6526, 4.9578, 4.9578], [-0.0, 3.3052, 6.6104], [1.6526, 4.9578, 8.263], [-0.0, 3.3052, 9.9156], [1.6526, 4.9578, 11.5682], [-0.0, 6.6104, -0.0], [1.6526, 8.263, 1.6526], [-0.0, 6.6104, 3.3052], [1.6526, 8.263, 4.9578], [-0.0, 6.6104, 6.6104], [1.6526, 8.263, 8.263], [-0.0, 6.6104, 9.9156], [1.6526, 8.263, 11.5682], [-0.0, 9.9156, -0.0], [1.6526, 11.5682, 1.6526], [-0.0, 9.9156, 3.3052], [1.6526, 11.5682, 4.9578], [-0.0, 9.9156, 6.6104], [1.6526, 11.5682, 8.263], [-0.0, 9.9156, 9.9156], [1.6526, 11.5682, 11.5682], [3.3052, -0.0, -0.0], [4.9578, 1.6526, 1.6526], [3.3052, -0.0, 3.3052], [4.9578, 1.6526, 4.9578], [3.3052, -0.0, 6.6104], [4.9578, 1.6526, 8.263], [3.3052, -0.0, 9.9156], [4.9578, 1.6526, 11.5682], [3.3052, 3.3052, -0.0], [4.9578, 4.9578, 1.6526], [3.3052, 3.3052, 3.3052], [4.9578, 4.9578, 4.9578], [3.3052, 3.3052, 6.6104], [4.9578, 4.9578, 8.263], [3.3052, 3.3052, 9.9156], [4.9578, 4.9578, 11.5682], [3.3052, 6.6104, -0.0], [4.9578, 8.263, 1.6526], [3.3052, 6.6104, 3.3052], [4.9578, 8.263, 4.9578], [3.3052, 6.6104, 6.6104], [4.9578, 8.263, 8.263], [3.3052, 6.6104, 9.9156], [4.9578, 8.263, 11.5682], [3.3052, 9.9156, -0.0], [4.9578, 11.5682, 1.6526], [3.3052, 9.9156, 3.3052], [4.9578, 11.5682, 4.9578], [3.3052, 9.9156, 6.6104], [4.9578, 11.5682, 8.263], [3.3052, 9.9156, 9.9156], [4.9578, 11.5682, 11.5682], [6.6104, -0.0, -0.0], [8.263, 1.6526, 1.6526], [6.6104, -0.0, 3.3052], [8.263, 1.6526, 4.9578], [6.6104, -0.0, 6.6104], [8.263, 1.6526, 8.263], [6.6104, -0.0, 9.9156], [8.263, 1.6526, 11.5682], [6.6104, 3.3052, -0.0], [8.263, 4.9578, 1.6526], [6.6104, 3.3052, 3.3052], [8.263, 4.9578, 4.9578], [6.6104, 3.3052, 6.6104], [8.263, 4.9578, 8.263], [6.6104, 3.3052, 9.9156], [8.263, 4.9578, 11.5682], [6.6104, 6.6104, -0.0], [8.263, 8.263, 1.6526], [6.6104, 6.6104, 3.3052], [8.263, 8.263, 4.9578], [6.6104, 6.6104, 6.6104], [8.263, 8.263, 8.263], [6.6104, 6.6104, 9.9156], [8.263, 8.263, 11.5682], [6.6104, 9.9156, -0.0], [8.263, 11.5682, 1.6526], [6.6104, 9.9156, 3.3052], [8.263, 11.5682, 4.9578], [6.6104, 9.9156, 6.6104], [8.263, 11.5682, 8.263], [6.6104, 9.9156, 9.9156], [8.263, 11.5682, 11.5682], [9.9156, -0.0, -0.0], [11.5682, 1.6526, 1.6526], [9.9156, -0.0, 3.3052], [11.5682, 1.6526, 4.9578], [9.9156, -0.0, 6.6104], [11.5682, 1.6526, 8.263], [9.9156, -0.0, 9.9156], [11.5682, 1.6526, 11.5682], [9.9156, 3.3052, -0.0], [11.5682, 4.9578, 1.6526], [9.9156, 3.3052, 3.3052], [11.5682, 4.9578, 4.9578], [9.9156, 3.3052, 6.6104], [11.5682, 4.9578, 8.263], [9.9156, 3.3052, 9.9156], [11.5682, 4.9578, 11.5682], [9.9156, 6.6104, -0.0], [11.5682, 8.263, 1.6526], [9.9156, 6.6104, 3.3052], [11.5682, 8.263, 4.9578], [9.9156, 6.6104, 6.6104], [11.5682, 8.263, 8.263], [9.9156, 6.6104, 9.9156], [11.5682, 8.263, 11.5682], [9.9156, 9.9156, -0.0], [11.5682, 11.5682, 1.6526], [9.9156, 9.9156, 3.3052], [11.5682, 11.5682, 4.9578], [9.9156, 9.9156, 6.6104], [11.5682, 11.5682, 8.263], [9.9156, 9.9156, 9.9156], [11.5682, 11.5682, 11.5682]]}}, {"cell": "grain with one Ru", "site": "in place of one Ta, 14 neighbours at 2.80–3.34 Å and the next at 4.66", "energy_from_the_grain_eV": 0.0, "k_mesh": [4, 4, 4], "energy_eV": -1268820.1541984498, "stress_GPa": [[0.4496, -0.0, -0.0], [-0.0, 0.4496, -0.0], [-0.0, -0.0, 0.4496]], "total_site_moment_bohr_magnetons": 0.0, "start_made_by": "relaxation in the learned potential PET-OMat", "start_angstrom": {"symbols": ["Ru", "Ta", "Ta", "Ta", "Ta", "Ta", "Ta", "Ta", "Ta", "Ta", "Ta", "Ta", "Ta", "Ta", "Ta", "Ta", "Ta", "Ta", "Ta", "Ta", "Ta", "Ta", "Ta", "Ta", "Ta", "Ta", "Ta", "Ta", "Ta", "Ta", "Ta", "Ta", "Ta", "Ta", "Ta", "Ta", "Ta", "Ta", "Ta", "Ta", "Ta", "Ta", "Ta", "Ta", "Ta", "Ta", "Ta", "Ta", "Ta", "Ta", "Ta", "Ta", "Ta", "Ta", "Ta", "Ta", "Ta", "Ta", "Ta", "Ta", "Ta", "Ta", "Ta", "Ta", "Ta", "Ta", "Ta", "Ta", "Ta", "Ta", "Ta", "Ta", "Ta", "Ta", "Ta", "Ta", "Ta", "Ta", "Ta", "Ta", "Ta", "Ta", "Ta", "Ta", "Ta", "Ta", "Ta", "Ta", "Ta", "Ta", "Ta", "Ta", "Ta", "Ta", "Ta", "Ta", "Ta", "Ta", "Ta", "Ta", "Ta", "Ta", "Ta", "Ta", "Ta", "Ta", "Ta", "Ta", "Ta", "Ta", "Ta", "Ta", "Ta", "Ta", "Ta", "Ta", "Ta", "Ta", "Ta", "Ta", "Ta", "Ta", "Ta", "Ta", "Ta", "Ta", "Ta", "Ta"], "cell": [[13.2208, 0.0, 0.0], [0.0, 13.2208, 0.0], [0.0, 0.0, 13.2208]], "positions": [[0.000457, 0.001355, 0.004553], [1.616575, 1.617473, 1.620671], [0.000457, 0.001355, 3.340397], [1.654987, 1.655885, 4.950417], [0.000457, 0.001355, 6.614953], [1.654987, 1.655885, 8.279489], [0.000457, 0.001355, 9.889509], [1.616575, 1.617473, 11.609235], [0.000457, 3.337199, 0.004553], [1.654987, 4.947219, 1.659082], [0.000457, 3.297442, 3.30064], [1.652394, 4.959446, 4.962644], [0.000457, 3.300265, 6.614953], [1.652394, 4.959446, 8.267262], [0.000457, 3.297442, 9.929266], [1.654987, 4.947219, 11.570823], [0.000457, 6.611755, 0.004553], [1.654987, 8.276291, 1.659082], [0.000457, 6.611755, 3.303463], [1.652394, 8.264065, 4.962644], [0.000457, 6.611755, 6.614953], [1.652394, 8.264065, 8.267262], [0.000457, 6.611755, 9.926443], [1.654987, 8.276291, 11.570823], [0.000457, 9.886311, 0.004553], [1.616575, 11.606038, 1.620671], [0.000457, 9.926068, 3.30064], [1.654987, 11.567626, 4.950417], [0.000457, 9.923246, 6.614953], [1.654987, 11.567626, 8.279489], [0.000457, 9.926068, 9.929266], [1.616575, 11.606038, 11.609235], [3.336301, 0.001355, 0.004553], [4.946321, 1.655885, 1.659082], [3.296544, 0.001355, 3.30064], [4.958548, 1.653292, 4.962644], [3.299367, 0.001355, 6.614953], [4.958548, 1.653292, 8.267262], [3.296544, 0.001355, 9.929266], [4.946321, 1.655885, 11.570823], [3.296544, 3.297442, 0.004553], [4.958548, 4.959446, 1.65649], [3.296768, 3.297667, 3.300864], [4.957586, 4.958484, 4.961681], [3.302415, 3.303313, 6.614953], [4.957586, 4.958484, 8.268224], [3.296768, 3.297667, 9.929042], [4.958548, 4.959446, 11.573416], [3.299367, 6.611755, 0.004553], [4.958548, 8.264065, 1.65649], [3.302415, 6.611755, 3.30651], [4.957586, 8.265027, 4.961681], [3.309162, 6.611755, 6.614953], [4.957586, 8.265027, 8.268224], [3.302415, 6.611755, 9.923395], [4.958548, 8.264065, 11.573416], [3.296544, 9.926068, 0.004553], [4.946321, 11.567626, 1.659082], [3.296768, 9.925844, 3.300864], [4.958548, 11.570218, 4.962644], [3.302415, 9.920198, 6.614953], [4.958548, 11.570218, 8.267262], [3.296768, 9.925844, 9.929042], [4.946321, 11.567626, 11.570823], [6.610857, 0.001355, 0.004553], [8.275393, 1.655885, 1.659082], [6.610857, 0.001355, 3.303463], [8.263166, 1.653292, 4.962644], [6.610857, 0.001355, 6.614953], [8.263166, 1.653292, 8.267262], [6.610857, 0.001355, 9.926443], [8.275393, 1.655885, 11.570823], [6.610857, 3.300265, 0.004553], [8.263166, 4.959446, 1.65649], [6.610857, 3.303313, 3.30651], [8.264129, 4.958484, 4.961681], [6.610857, 3.31006, 6.614953], [8.264129, 4.958484, 8.268224], [6.610857, 3.303313, 9.923395], [8.263166, 4.959446, 11.573416], [6.610857, 6.611755, 0.004553], [8.263166, 8.264065, 1.65649], [6.610857, 6.611755, 3.313258], [8.264129, 8.265027, 4.961681], [6.610857, 6.611755, 6.614953], [8.264129, 8.265027, 8.268224], [6.610857, 6.611755, 9.916648], [8.263166, 8.264065, 11.573416], [6.610857, 9.923246, 0.004553], [8.275393, 11.567626, 1.659082], [6.610857, 9.920198, 3.30651], [8.263166, 11.570218, 4.962644], [6.610857, 9.913451, 6.614953], [8.263166, 11.570218, 8.267262], [6.610857, 9.920198, 9.923395], [8.275393, 11.567626, 11.570823], [9.885413, 0.001355, 0.004553], [11.605139, 1.617473, 1.620671], [9.92517, 0.001355, 3.30064], [11.566728, 1.655885, 4.950417], [9.922347, 0.001355, 6.614953], [11.566728, 1.655885, 8.279489], [9.92517, 0.001355, 9.929266], [11.605139, 1.617473, 11.609235], [9.92517, 3.297442, 0.004553], [11.566728, 4.947219, 1.659082], [9.924946, 3.297667, 3.300864], [11.56932, 4.959446, 4.962644], [9.9193, 3.303313, 6.614953], [11.56932, 4.959446, 8.267262], [9.924946, 3.297667, 9.929042], [11.566728, 4.947219, 11.570823], [9.922347, 6.611755, 0.004553], [11.566728, 8.276291, 1.659082], [9.9193, 6.611755, 3.30651], [11.56932, 8.264065, 4.962644], [9.912552, 6.611755, 6.614953], [11.56932, 8.264065, 8.267262], [9.9193, 6.611755, 9.923395], [11.566728, 8.276291, 11.570823], [9.92517, 9.926068, 0.004553], [11.605139, 11.606038, 1.620671], [9.924946, 9.925844, 3.300864], [11.566728, 11.567626, 4.950417], [9.9193, 9.920198, 6.614953], [11.566728, 11.567626, 8.279489], [9.924946, 9.925844, 9.929042], [11.605139, 11.606038, 11.609235]]}, "relaxed_by_dft_angstrom": {"symbols": ["Ru", "Ta", "Ta", "Ta", "Ta", "Ta", "Ta", "Ta", "Ta", "Ta", "Ta", "Ta", "Ta", "Ta", "Ta", "Ta", "Ta", "Ta", "Ta", "Ta", "Ta", "Ta", "Ta", "Ta", "Ta", "Ta", "Ta", "Ta", "Ta", "Ta", "Ta", "Ta", "Ta", "Ta", "Ta", "Ta", "Ta", "Ta", "Ta", "Ta", "Ta", "Ta", "Ta", "Ta", "Ta", "Ta", "Ta", "Ta", "Ta", "Ta", "Ta", "Ta", "Ta", "Ta", "Ta", "Ta", "Ta", "Ta", "Ta", "Ta", "Ta", "Ta", "Ta", "Ta", "Ta", "Ta", "Ta", "Ta", "Ta", "Ta", "Ta", "Ta", "Ta", "Ta", "Ta", "Ta", "Ta", "Ta", "Ta", "Ta", "Ta", "Ta", "Ta", "Ta", "Ta", "Ta", "Ta", "Ta", "Ta", "Ta", "Ta", "Ta", "Ta", "Ta", "Ta", "Ta", "Ta", "Ta", "Ta", "Ta", "Ta", "Ta", "Ta", "Ta", "Ta", "Ta", "Ta", "Ta", "Ta", "Ta", "Ta", "Ta", "Ta", "Ta", "Ta", "Ta", "Ta", "Ta", "Ta", "Ta", "Ta", "Ta", "Ta", "Ta", "Ta", "Ta", "Ta", "Ta"], "cell": [[13.2208, 0.0, 0.0], [0.0, 13.2208, 0.0], [0.0, 0.0, 13.2208]], "positions": [[0.000457, 0.001355, 0.004553], [1.616575, 1.617473, 1.620671], [0.000457, 0.001355, 3.340397], [1.654987, 1.655885, 4.950417], [0.000457, 0.001355, 6.614953], [1.654987, 1.655885, 8.279489], [0.000457, 0.001355, 9.889509], [1.616575, 1.617473, 11.609235], [0.000457, 3.337199, 0.004553], [1.654987, 4.947219, 1.659082], [0.000457, 3.297442, 3.30064], [1.652394, 4.959446, 4.962644], [0.000457, 3.300265, 6.614953], [1.652394, 4.959446, 8.267262], [0.000457, 3.297442, 9.929266], [1.654987, 4.947219, 11.570823], [0.000457, 6.611755, 0.004553], [1.654987, 8.276291, 1.659082], [0.000457, 6.611755, 3.303463], [1.652394, 8.264064, 4.962644], [0.000457, 6.611755, 6.614953], [1.652394, 8.264064, 8.267262], [0.000457, 6.611755, 9.926443], [1.654987, 8.276291, 11.570823], [0.000457, 9.886311, 0.004553], [1.616575, 11.606037, 1.620671], [0.000457, 9.926068, 3.30064], [1.654987, 11.567626, 4.950417], [0.000457, 9.923245, 6.614953], [1.654987, 11.567626, 8.279489], [0.000457, 9.926068, 9.929266], [1.616575, 11.606037, 11.609235], [3.336301, 0.001355, 0.004553], [4.946321, 1.655885, 1.659082], [3.296544, 0.001355, 3.30064], [4.958548, 1.653292, 4.962644], [3.299367, 0.001355, 6.614953], [4.958548, 1.653292, 8.267262], [3.296544, 0.001355, 9.929266], [4.946321, 1.655885, 11.570823], [3.296544, 3.297442, 0.004553], [4.958548, 4.959446, 1.65649], [3.296768, 3.297666, 3.300864], [4.957586, 4.958484, 4.961681], [3.302415, 3.303313, 6.614953], [4.957586, 4.958484, 8.268224], [3.296768, 3.297666, 9.929042], [4.958548, 4.959446, 11.573416], [3.299367, 6.611755, 0.004553], [4.958548, 8.264064, 1.65649], [3.302415, 6.611755, 3.30651], [4.957586, 8.265027, 4.961681], [3.309162, 6.611755, 6.614953], [4.957586, 8.265027, 8.268224], [3.302415, 6.611755, 9.923395], [4.958548, 8.264064, 11.573416], [3.296544, 9.926068, 0.004553], [4.946321, 11.567626, 1.659082], [3.296768, 9.925844, 3.300864], [4.958548, 11.570218, 4.962644], [3.302415, 9.920198, 6.614953], [4.958548, 11.570218, 8.267262], [3.296768, 9.925844, 9.929042], [4.946321, 11.567626, 11.570823], [6.610857, 0.001355, 0.004553], [8.275393, 1.655885, 1.659082], [6.610857, 0.001355, 3.303463], [8.263166, 1.653292, 4.962644], [6.610857, 0.001355, 6.614953], [8.263166, 1.653292, 8.267262], [6.610857, 0.001355, 9.926443], [8.275393, 1.655885, 11.570823], [6.610857, 3.300265, 0.004553], [8.263166, 4.959446, 1.65649], [6.610857, 3.303313, 3.30651], [8.264129, 4.958484, 4.961681], [6.610857, 3.31006, 6.614953], [8.264129, 4.958484, 8.268224], [6.610857, 3.303313, 9.923395], [8.263166, 4.959446, 11.573416], [6.610857, 6.611755, 0.004553], [8.263166, 8.264064, 1.65649], [6.610857, 6.611755, 3.313258], [8.264129, 8.265027, 4.961681], [6.610857, 6.611755, 6.614953], [8.264129, 8.265027, 8.268224], [6.610857, 6.611755, 9.916648], [8.263166, 8.264064, 11.573416], [6.610857, 9.923245, 0.004553], [8.275393, 11.567626, 1.659082], [6.610857, 9.920198, 3.30651], [8.263166, 11.570218, 4.962644], [6.610857, 9.91345, 6.614953], [8.263166, 11.570218, 8.267262], [6.610857, 9.920198, 9.923395], [8.275393, 11.567626, 11.570823], [9.885413, 0.001355, 0.004553], [11.605139, 1.617473, 1.620671], [9.92517, 0.001355, 3.30064], [11.566728, 1.655885, 4.950417], [9.922347, 0.001355, 6.614953], [11.566728, 1.655885, 8.279489], [9.92517, 0.001355, 9.929266], [11.605139, 1.617473, 11.609235], [9.92517, 3.297442, 0.004553], [11.566728, 4.947219, 1.659082], [9.924946, 3.297666, 3.300864], [11.56932, 4.959446, 4.962644], [9.9193, 3.303313, 6.614953], [11.56932, 4.959446, 8.267262], [9.924946, 3.297666, 9.929042], [11.566728, 4.947219, 11.570823], [9.922347, 6.611755, 0.004553], [11.566728, 8.276291, 1.659082], [9.9193, 6.611755, 3.30651], [11.56932, 8.264064, 4.962644], [9.912552, 6.611755, 6.614953], [11.56932, 8.264064, 8.267262], [9.9193, 6.611755, 9.923395], [11.566728, 8.276291, 11.570823], [9.92517, 9.926068, 0.004553], [11.605139, 11.606037, 1.620671], [9.924946, 9.925844, 3.300864], [11.566728, 11.567626, 4.950417], [9.9193, 9.920198, 6.614953], [11.566728, 11.567626, 8.279489], [9.924946, 9.925844, 9.929042], [11.605139, 11.606037, 11.609235]]}}, {"cell": "clean Σ11(332) tilt boundary", "k_mesh": [4, 6, 1], "energy_eV": -795537.3763485311, "stress_GPa": [[-1.1712, 0.0, -0.0], [0.0, -0.2354, -0.0], [-0.0, -0.0, 0.5971]], "total_site_moment_bohr_magnetons": 0.0, "start_made_by": "relaxation in the learned potential PET-OMat", "start_angstrom": {"symbols": ["Ta", "Ta", "Ta", "Ta", "Ta", "Ta", "Ta", "Ta", "Ta", "Ta", "Ta", "Ta", "Ta", "Ta", "Ta", "Ta", "Ta", "Ta", "Ta", "Ta", "Ta", "Ta", "Ta", "Ta", "Ta", "Ta", "Ta", "Ta", "Ta", "Ta", "Ta", "Ta", "Ta", "Ta", "Ta", "Ta", "Ta", "Ta", "Ta", "Ta", "Ta", "Ta", "Ta", "Ta", "Ta", "Ta", "Ta", "Ta", "Ta", "Ta", "Ta", "Ta", "Ta", "Ta", "Ta", "Ta", "Ta", "Ta", "Ta", "Ta", "Ta", "Ta", "Ta", "Ta", "Ta", "Ta", "Ta", "Ta", "Ta", "Ta", "Ta", "Ta", "Ta", "Ta", "Ta", "Ta", "Ta", "Ta", "Ta", "Ta"], "cell": [[9.348517, -0.0, 0.0], [0.0, 5.481054, 0.0], [0.0, 0.0, 28.438871]], "positions": [[5.85317, 3.288017, 21.998238], [8.190299, 1.697845, 22.157247], [5.85317, 0.303761, 23.309575], [8.190299, 4.204985, 23.75922], [5.85317, 2.772866, 24.645534], [8.190299, 1.244891, 25.220324], [5.85317, 5.255271, 26.006333], [8.190299, 3.755041, 26.669525], [5.85317, 2.259734, 27.398179], [8.190299, 0.774273, 28.089296], [1.178911, 4.753083, 0.368578], [3.51604, 3.267622, 1.059695], [1.178911, 1.772315, 1.788349], [3.51604, 0.272085, 2.45154], [1.178911, 4.282465, 3.23755], [3.51604, 2.75449, 3.81234], [1.178911, 1.322371, 4.698653], [3.51604, 5.223596, 5.148298], [1.178911, 3.829511, 6.300626], [3.51604, 2.239339, 6.459635], [5.85317, 0.54749, 20.679071], [3.51604, 4.438372, 20.520062], [5.85317, 3.044288, 19.367734], [3.51604, 1.464458, 18.918089], [5.85317, 0.032339, 18.031776], [3.51604, 3.985418, 17.456985], [5.85317, 2.514744, 16.670976], [3.51604, 1.014514, 16.007784], [5.85317, 5.000261, 15.27913], [3.51604, 3.5148, 14.588013], [5.85317, 2.012556, 13.86986], [3.51604, 0.527095, 13.178743], [5.85317, 4.512842, 12.450089], [3.51604, 3.012612, 11.786898], [5.85317, 1.541938, 11.000888], [3.51604, 5.495017, 10.426098], [5.85317, 4.062898, 9.539785], [3.51604, 2.483068, 9.09014], [5.85317, 1.088984, 7.937812], [3.51604, 4.979866, 7.778803], [1.178911, 3.288017, 21.998238], [3.51604, 1.697845, 22.157247], [1.178911, 0.303761, 23.309575], [3.51604, 4.204985, 23.75922], [1.178911, 2.772866, 24.645534], [3.51604, 1.244891, 25.220324], [1.178911, 5.255271, 26.006333], [3.51604, 3.755041, 26.669525], [1.178911, 2.259734, 27.398179], [3.51604, 0.774273, 28.089296], [5.85317, 4.753083, 0.368578], [8.190299, 3.267622, 1.059695], [5.85317, 1.772315, 1.788349], [8.190299, 0.272085, 2.45154], [5.85317, 4.282465, 3.23755], [8.190299, 2.75449, 3.81234], [5.85317, 1.322371, 4.698653], [8.190299, 5.223596, 5.148298], [5.85317, 3.829511, 6.300626], [8.190299, 2.239339, 6.459635], [1.178911, 0.54749, 20.679071], [8.190299, 4.438372, 20.520062], [1.178911, 3.044288, 19.367734], [8.190299, 1.464458, 18.918089], [1.178911, 0.032339, 18.031776], [8.190299, 3.985418, 17.456985], [1.178911, 2.514744, 16.670976], [8.190299, 1.014514, 16.007784], [1.178911, 5.000261, 15.27913], [8.190299, 3.5148, 14.588013], [1.178911, 2.012556, 13.86986], [8.190299, 0.527095, 13.178743], [1.178911, 4.512842, 12.450089], [8.190299, 3.012612, 11.786898], [1.178911, 1.541938, 11.000888], [8.190299, 5.495017, 10.426098], [1.178911, 4.062898, 9.539785], [8.190299, 2.483068, 9.09014], [1.178911, 1.088984, 7.937812], [8.190299, 4.979866, 7.778803]]}, "relaxed_by_dft_angstrom": {"symbols": ["Ta", "Ta", "Ta", "Ta", "Ta", "Ta", "Ta", "Ta", "Ta", "Ta", "Ta", "Ta", "Ta", "Ta", "Ta", "Ta", "Ta", "Ta", "Ta", "Ta", "Ta", "Ta", "Ta", "Ta", "Ta", "Ta", "Ta", "Ta", "Ta", "Ta", "Ta", "Ta", "Ta", "Ta", "Ta", "Ta", "Ta", "Ta", "Ta", "Ta", "Ta", "Ta", "Ta", "Ta", "Ta", "Ta", "Ta", "Ta", "Ta", "Ta", "Ta", "Ta", "Ta", "Ta", "Ta", "Ta", "Ta", "Ta", "Ta", "Ta", "Ta", "Ta", "Ta", "Ta", "Ta", "Ta", "Ta", "Ta", "Ta", "Ta", "Ta", "Ta", "Ta", "Ta", "Ta", "Ta", "Ta", "Ta", "Ta", "Ta"], "cell": [[9.348517, 0.0, 0.0], [0.0, 5.481054, 0.0], [0.0, 0.0, 28.438871]], "positions": [[5.85317, 3.276907, 22.007312], [8.190299, 1.690925, 22.125969], [5.85317, 0.286751, 23.280063], [8.190299, 4.209502, 23.778379], [5.85317, 2.76092, 24.634595], [8.190299, 1.24872, 25.24678], [5.85317, 5.25203, 25.992654], [8.190299, 3.761861, 26.69059], [5.85317, 2.259478, 27.392755], [8.190299, 0.776285, 28.102519], [1.178911, 4.751072, 0.355355], [3.51604, 3.267878, 1.065118], [1.178911, 1.765496, 1.767283], [3.51604, 0.275326, 2.46522], [1.178911, 4.278636, 3.211094], [3.51604, 2.766436, 3.823278], [1.178911, 1.317854, 4.679494], [3.51604, 5.240605, 5.17781], [1.178911, 3.836431, 6.331905], [3.51604, 2.250449, 6.450561], [5.85317, 0.53638, 20.669997], [3.51604, 4.431452, 20.55134], [5.85317, 3.027278, 19.397246], [3.51604, 1.468975, 18.89893], [5.85317, 0.020393, 18.042714], [3.51604, 3.989247, 17.430529], [5.85317, 2.511503, 16.684655], [3.51604, 1.021334, 15.986719], [5.85317, 5.000005, 15.284554], [3.51604, 3.516812, 14.57479], [5.85317, 2.010545, 13.883083], [3.51604, 0.527351, 13.17332], [5.85317, 4.506023, 12.471155], [3.51604, 3.015853, 11.773218], [5.85317, 1.538109, 11.027344], [3.51604, 5.506963, 10.41516], [5.85317, 4.058381, 9.558944], [3.51604, 2.500078, 9.060628], [5.85317, 1.095904, 7.906533], [3.51604, 4.990976, 7.787877], [1.178911, 3.276907, 22.007312], [3.51604, 1.690925, 22.125969], [1.178911, 0.286751, 23.280063], [3.51604, 4.209502, 23.778379], [1.178911, 2.76092, 24.634595], [3.51604, 1.24872, 25.24678], [1.178911, 5.25203, 25.992654], [3.51604, 3.761861, 26.69059], [1.178911, 2.259478, 27.392755], [3.51604, 0.776285, 28.102519], [5.85317, 4.751072, 0.355355], [8.190299, 3.267878, 1.065118], [5.85317, 1.765496, 1.767283], [8.190299, 0.275326, 2.46522], [5.85317, 4.278636, 3.211094], [8.190299, 2.766436, 3.823278], [5.85317, 1.317854, 4.679494], [8.190299, 5.240605, 5.17781], [5.85317, 3.836431, 6.331905], [8.190299, 2.250449, 6.450561], [1.178911, 0.53638, 20.669997], [8.190299, 4.431452, 20.55134], [1.178911, 3.027278, 19.397246], [8.190299, 1.468975, 18.89893], [1.178911, 0.020393, 18.042714], [8.190299, 3.989247, 17.430529], [1.178911, 2.511503, 16.684655], [8.190299, 1.021334, 15.986719], [1.178911, 5.000005, 15.284554], [8.190299, 3.516812, 14.57479], [1.178911, 2.010545, 13.883083], [8.190299, 0.527351, 13.17332], [1.178911, 4.506023, 12.471155], [8.190299, 3.015853, 11.773218], [1.178911, 1.538109, 11.027344], [8.190299, 5.506963, 10.41516], [1.178911, 4.058381, 9.558944], [8.190299, 2.500078, 9.060628], [1.178911, 1.095904, 7.906533], [8.190299, 4.990976, 7.787877]]}}, {"cell": "Σ11(332) tilt boundary with one Ru", "site": "in place of one Ta, 0.3 Å from site 3, 12 neighbours at 2.55–3.26 Å and the next at 4.25", "energy_from_the_grain_eV": 0.121, "k_mesh": [4, 6, 1], "energy_eV": -791484.9342704879, "stress_GPa": [[-0.549, -0.0, -0.0], [-0.0, 0.5275, 0.1191], [-0.0, 0.1191, 1.3995]], "total_site_moment_bohr_magnetons": 0.0, "start_made_by": "relaxation in the learned potential PET-OMat", "start_angstrom": {"symbols": ["Ta", "Ta", "Ta", "Ta", "Ta", "Ta", "Ta", "Ta", "Ta", "Ta", "Ta", "Ta", "Ta", "Ta", "Ta", "Ta", "Ta", "Ta", "Ta", "Ta", "Ta", "Ta", "Ta", "Ta", "Ta", "Ta", "Ta", "Ta", "Ta", "Ta", "Ta", "Ta", "Ta", "Ta", "Ta", "Ta", "Ta", "Ta", "Ta", "Ta", "Ta", "Ta", "Ta", "Ta", "Ta", "Ta", "Ta", "Ta", "Ta", "Ta", "Ta", "Ta", "Ta", "Ta", "Ta", "Ta", "Ta", "Ru", "Ta", "Ta", "Ta", "Ta", "Ta", "Ta", "Ta", "Ta", "Ta", "Ta", "Ta", "Ta", "Ta", "Ta", "Ta", "Ta", "Ta", "Ta", "Ta", "Ta", "Ta", "Ta"], "cell": [[9.348517, 0.0, 0.0], [0.0, 5.481054, 0.0], [0.0, 0.0, 28.438871]], "positions": [[5.856518, 2.987552, 21.887295], [8.193998, 1.41835, 22.333373], [5.857087, -0.031378, 23.196322], [8.193998, 3.950221, 23.842037], [5.858098, 2.456468, 24.582699], [8.193998, 0.973973, 25.29501], [5.858564, 4.949058, 25.982253], [8.193998, 3.472712, 26.711657], [5.857787, 1.963868, 27.40236], [8.193998, 0.473656, 28.121451], [1.171414, 4.463403, 0.381256], [3.51974, 2.956405, 1.051263], [1.174498, 1.474648, 1.829111], [3.51974, -0.056915, 2.410434], [1.201129, 3.990497, 3.276404], [3.51974, 2.415733, 3.743658], [1.057077, 0.995032, 4.926956], [3.51974, 4.974256, 5.053823], [1.195026, 3.877843, 6.602333], [3.51974, 2.269426, 6.33753], [5.858065, 0.50611, 20.555748], [3.51974, 4.398602, 20.821629], [5.857365, 3.305813, 19.269877], [3.51974, 1.733779, 19.127212], [5.856405, 0.346183, 17.940241], [3.51974, 4.252931, 17.482432], [5.858191, 2.821711, 16.608399], [3.51974, 1.294008, 16.016653], [5.858237, 5.305335, 15.240978], [3.51974, 3.802695, 14.568424], [5.85978, 2.309026, 13.858921], [3.51974, 0.824028, 13.151727], [5.860937, 4.798331, 12.455242], [3.51974, 3.32268, 11.733268], [5.862529, 1.821415, 11.04473], [3.51974, 5.821037, 10.338982], [5.871512, 4.334377, 9.593453], [3.51974, 2.831763, 8.956605], [5.866612, 1.373508, 8.092886], [3.51974, 5.274197, 7.654434], [1.182962, 2.987552, 21.887295], [3.51974, 1.418148, 22.331934], [1.182393, -0.031378, 23.196322], [3.51974, 3.94876, 23.841664], [1.181382, 2.456468, 24.582699], [3.51974, 0.973239, 25.294475], [1.180916, 4.949058, 25.982253], [3.51974, 3.470053, 26.707078], [1.181693, 1.963868, 27.40236], [3.51974, 0.473919, 28.109142], [5.868066, 4.463403, 0.381256], [8.193998, 2.956055, 1.061017], [5.864982, 1.474648, 1.829111], [8.193998, -0.027566, 2.476721], [5.838351, 3.990497, 3.276404], [8.193998, 2.500749, 3.730114], [5.982403, 0.995032, 4.926956], [8.193998, 5.002514, 5.018615], [5.844454, 3.877843, 6.602333], [8.193998, 2.378024, 6.302431], [1.181415, 0.50611, 20.555748], [8.193998, 4.396353, 20.825232], [1.182115, 3.305813, 19.269877], [8.193998, 1.733866, 19.123811], [1.183075, 0.346183, 17.940241], [8.193998, 4.255631, 17.483032], [1.181289, 2.821711, 16.608399], [8.193998, 1.295772, 16.013799], [1.181243, 5.305335, 15.240978], [8.193998, 3.806007, 14.565567], [1.1797, 2.309026, 13.858921], [8.193998, 0.826943, 13.143264], [1.178543, 4.798331, 12.455242], [8.193998, 3.329423, 11.717098], [1.176951, 1.821415, 11.04473], [8.193998, 5.823458, 10.302775], [1.167967, 4.334377, 9.593453], [8.193998, 2.845793, 8.915635], [1.172868, 1.373508, 8.092886], [8.193998, 5.330048, 7.536683]]}, "relaxed_by_dft_angstrom": {"symbols": ["Ta", "Ta", "Ta", "Ta", "Ta", "Ta", "Ta", "Ta", "Ta", "Ta", "Ta", "Ta", "Ta", "Ta", "Ta", "Ta", "Ta", "Ta", "Ta", "Ta", "Ta", "Ta", "Ta", "Ta", "Ta", "Ta", "Ta", "Ta", "Ta", "Ta", "Ta", "Ta", "Ta", "Ta", "Ta", "Ta", "Ta", "Ta", "Ta", "Ta", "Ta", "Ta", "Ta", "Ta", "Ta", "Ta", "Ta", "Ta", "Ta", "Ta", "Ta", "Ta", "Ta", "Ta", "Ta", "Ta", "Ta", "Ru", "Ta", "Ta", "Ta", "Ta", "Ta", "Ta", "Ta", "Ta", "Ta", "Ta", "Ta", "Ta", "Ta", "Ta", "Ta", "Ta", "Ta", "Ta", "Ta", "Ta", "Ta", "Ta"], "cell": [[9.348517, 0.0, 0.0], [0.0, 5.481054, 0.0], [0.0, 0.0, 28.438871]], "positions": [[5.857373, 3.02497, 21.866053], [8.193998, 1.467112, 22.3783], [5.854833, 0.017554, 23.223947], [8.193998, 3.990934, 23.843145], [5.857653, 2.509794, 24.589893], [8.193998, 1.023114, 25.28982], [5.85564, 5.00434, 25.998793], [8.193998, 3.518785, 26.695871], [5.854836, 2.022357, 27.401644], [8.193998, 0.531616, 28.109975], [1.173534, 4.518901, 0.385428], [3.51974, 3.019711, 1.082065], [1.175526, 1.527307, 1.82431], [3.51974, 0.018462, 2.453804], [1.203967, 4.020153, 3.2414], [3.51974, 2.486438, 3.817622], [1.083676, 1.065894, 4.849296], [3.51974, 5.049321, 5.082942], [1.156246, 3.837245, 6.381538], [3.51974, 2.26023, 6.430335], [5.856111, 0.537738, 20.590638], [3.51974, 4.430727, 20.732729], [5.855878, 3.290428, 19.249524], [3.51974, 1.701538, 19.147759], [5.858985, 0.297962, 17.977626], [3.51974, 4.216969, 17.4796], [5.857897, 2.766516, 16.618302], [3.51974, 1.250532, 16.00693], [5.85746, 5.255046, 15.259291], [3.51974, 3.762859, 14.563737], [5.861078, 2.261404, 13.856104], [3.51974, 0.776582, 13.151526], [5.862178, 4.754513, 12.450802], [3.51974, 3.270737, 11.754176], [5.863177, 1.769892, 11.03918], [3.51974, 5.75056, 10.361849], [5.86816, 4.291428, 9.58015], [3.51974, 2.751612, 9.018575], [5.867934, 1.306066, 8.087972], [3.51974, 5.201957, 7.678434], [1.182106, 3.02497, 21.866053], [3.51974, 1.467905, 22.378505], [1.184646, 0.017554, 23.223947], [3.51974, 3.989828, 23.85011], [1.181827, 2.509794, 24.589893], [3.51974, 1.023401, 25.291717], [1.183839, 5.00434, 25.998793], [3.51974, 3.517221, 26.70605], [1.184644, 2.022357, 27.401644], [3.51974, 0.529987, 28.118918], [5.865946, 4.518901, 0.385428], [8.193998, 3.015149, 1.078865], [5.863954, 1.527307, 1.82431], [8.193998, 0.039133, 2.485702], [5.835513, 4.020153, 3.2414], [8.193998, 2.557813, 3.772044], [5.955804, 1.065894, 4.849296], [8.193998, 5.02059, 5.00447], [5.883234, 3.837245, 6.381538], [8.193998, 2.263636, 6.373296], [1.183369, 0.537738, 20.590638], [8.193998, 4.43266, 20.725831], [1.183602, 3.290428, 19.249524], [8.193998, 1.701749, 19.148796], [1.180495, 0.297962, 17.977626], [8.193998, 4.213709, 17.479485], [1.181583, 2.766516, 16.618302], [8.193998, 1.2474, 16.004672], [1.182019, 5.255046, 15.259291], [8.193998, 3.76608, 14.559428], [1.178402, 2.261404, 13.856104], [8.193998, 0.779153, 13.141426], [1.177302, 4.754513, 12.450802], [8.193998, 3.274262, 11.732991], [1.176303, 1.769892, 11.03918], [8.193998, 5.755389, 10.315425], [1.17132, 4.291428, 9.58015], [8.193998, 2.775533, 8.969892], [1.171545, 1.306066, 8.087972], [8.193998, 5.228917, 7.546024]]}}, {"cell": "Σ11(332) tilt boundary with one Ru", "site": "in place of one Ta, with the grains slid, 14 neighbours at 2.77–3.36 Å and the next at 4.60", "energy_from_the_grain_eV": 0.142, "k_mesh": [4, 6, 1], "energy_eV": -791484.9165915385, "stress_GPa": [[-0.4091, -0.0, -0.0], [-0.0, 0.5924, 0.1535], [-0.0, 0.1535, 1.2726]], "total_site_moment_bohr_magnetons": 0.0, "start_made_by": "relaxation in the learned potential PET-OMat", "start_angstrom": {"symbols": ["Ta", "Ta", "Ta", "Ta", "Ta", "Ta", "Ta", "Ta", "Ta", "Ta", "Ta", "Ta", "Ta", "Ta", "Ta", "Ta", "Ta", "Ta", "Ta", "Ta", "Ta", "Ta", "Ta", "Ta", "Ta", "Ta", "Ta", "Ta", "Ta", "Ta", "Ta", "Ta", "Ta", "Ta", "Ta", "Ta", "Ta", "Ta", "Ta", "Ta", "Ta", "Ru", "Ta", "Ta", "Ta", "Ta", "Ta", "Ta", "Ta", "Ta", "Ta", "Ta", "Ta", "Ta", "Ta", "Ta", "Ta", "Ta", "Ta", "Ta", "Ta", "Ta", "Ta", "Ta", "Ta", "Ta", "Ta", "Ta", "Ta", "Ta", "Ta", "Ta", "Ta", "Ta", "Ta", "Ta", "Ta", "Ta", "Ta", "Ta"], "cell": [[9.348517, 0.0, 0.0], [0.0, 5.481054, 0.0], [0.0, 0.0, 28.438871]], "positions": [[5.809399, 2.189855, 21.742545], [8.193999, 0.731171, 22.374927], [5.812396, -0.757019, 23.076634], [8.193999, 3.251296, 23.809304], [5.876184, 1.747747, 24.531539], [8.193999, 0.250508, 25.21069], [5.847321, 4.263477, 25.944714], [8.193999, 2.751351, 26.576238], [5.848805, 1.309197, 27.417945], [8.193999, -0.258089, 27.901011], [1.184058, 3.824846, 0.571917], [3.51974, 2.237922, 0.765616], [1.183308, 1.088466, 2.214128], [3.51974, -0.494292, 2.092357], [1.183003, 4.073748, 3.818416], [3.51974, 2.506031, 3.404247], [1.183149, 1.557732, 5.29083], [3.51974, 5.529716, 4.758798], [1.183164, 4.54733, 6.79373], [3.51974, 3.049299, 6.08525], [5.872903, -0.299, 20.305373], [3.51974, 3.771824, 21.048741], [5.844777, 2.687538, 18.995922], [3.51974, 1.208143, 19.616198], [5.844528, 0.217303, 17.619687], [3.51974, 4.15545, 18.120791], [5.851974, 3.224623, 16.309195], [3.51974, 1.640602, 16.598132], [5.854666, 6.077685, 14.978178], [3.51974, 4.486947, 14.947625], [5.858146, 3.126384, 13.676207], [3.51974, 1.532294, 13.281205], [5.857476, 5.579156, 12.35414], [3.51974, 4.039593, 11.782457], [5.856048, 2.568722, 11.004978], [3.51974, 6.55351, 10.323682], [5.856131, 5.043231, 9.611665], [3.51974, 3.572226, 8.876385], [5.856308, 2.055685, 8.151932], [3.51974, 6.052379, 7.498741], [1.230081, 2.189855, 21.742545], [3.51974, 0.721313, 22.375153], [1.227084, -0.757019, 23.076634], [3.51974, 3.16991, 23.803704], [1.163296, 1.747747, 24.531539], [3.51974, 0.256475, 25.160059], [1.192159, 4.263477, 25.944714], [3.51974, 2.754769, 26.561293], [1.190676, 1.309197, 27.417945], [3.51974, -0.261452, 27.889923], [5.855422, 3.824846, 0.571917], [8.193999, 2.241546, 0.77194], [5.856172, 1.088466, 2.214128], [8.193999, -0.494736, 2.096468], [5.856477, 4.073748, 3.818416], [8.193999, 2.505085, 3.40695], [5.856331, 1.557732, 5.29083], [8.193999, 5.529488, 4.761033], [5.856316, 4.54733, 6.79373], [8.193999, 3.049423, 6.086568], [1.166578, -0.299, 20.305373], [8.193999, 3.700809, 21.040327], [1.194703, 2.687538, 18.995922], [8.193999, 1.212377, 19.563893], [1.194952, 0.217303, 17.619687], [8.193999, 4.159999, 18.086839], [1.187506, 3.224623, 16.309195], [8.193999, 1.648484, 16.555759], [1.184814, 6.077685, 14.978178], [8.193999, 4.481611, 14.915484], [1.181335, 3.126384, 13.676207], [8.193999, 1.526305, 13.268566], [1.182004, 5.579156, 12.35414], [8.193999, 4.037633, 11.777498], [1.183433, 2.568722, 11.004978], [8.193999, 6.553477, 10.320148], [1.18335, 5.043231, 9.611665], [8.193999, 3.572198, 8.874551], [1.183172, 2.055685, 8.151932], [8.193999, 6.052408, 7.498812]]}, "relaxed_by_dft_angstrom": {"symbols": ["Ta", "Ta", "Ta", "Ta", "Ta", "Ta", "Ta", "Ta", "Ta", "Ta", "Ta", "Ta", "Ta", "Ta", "Ta", "Ta", "Ta", "Ta", "Ta", "Ta", "Ta", "Ta", "Ta", "Ta", "Ta", "Ta", "Ta", "Ta", "Ta", "Ta", "Ta", "Ta", "Ta", "Ta", "Ta", "Ta", "Ta", "Ta", "Ta", "Ta", "Ta", "Ru", "Ta", "Ta", "Ta", "Ta", "Ta", "Ta", "Ta", "Ta", "Ta", "Ta", "Ta", "Ta", "Ta", "Ta", "Ta", "Ta", "Ta", "Ta", "Ta", "Ta", "Ta", "Ta", "Ta", "Ta", "Ta", "Ta", "Ta", "Ta", "Ta", "Ta", "Ta", "Ta", "Ta", "Ta", "Ta", "Ta", "Ta", "Ta"], "cell": [[9.348517, 0.0, 0.0], [0.0, 5.481054, 0.0], [0.0, 0.0, 28.438871]], "positions": [[5.813953, 2.223755, 21.727314], [8.193999, 0.756091, 22.412404], [5.811001, -0.725738, 23.093106], [8.193999, 3.266207, 23.799341], [5.883396, 1.763118, 24.525768], [8.193999, 0.26206, 25.203691], [5.846464, 4.264358, 25.93346], [8.193999, 2.761174, 26.573157], [5.852757, 1.297722, 27.409584], [8.193999, -0.245963, 27.92456], [1.183506, 3.828667, 0.618162], [3.51974, 2.240318, 0.746317], [1.184051, 1.098217, 2.210555], [3.51974, -0.483711, 2.086507], [1.184206, 4.072549, 3.86591], [3.51974, 2.512977, 3.362626], [1.182803, 1.558843, 5.338919], [3.51974, 5.524471, 4.721161], [1.183314, 4.532731, 6.786124], [3.51974, 3.039704, 6.082884], [5.877373, -0.257985, 20.30655], [3.51974, 3.81726, 21.031849], [5.841394, 2.733264, 18.966965], [3.51974, 1.237255, 19.648398], [5.848997, 0.253127, 17.603265], [3.51974, 4.191217, 18.15174], [5.849242, 3.254976, 16.324498], [3.51974, 1.656313, 16.553466], [5.850145, 6.036445, 14.990996], [3.51974, 4.446232, 14.918535], [5.862603, 3.058891, 13.710307], [3.51974, 1.490491, 13.249531], [5.855481, 5.531674, 12.363961], [3.51974, 4.013174, 11.76369], [5.855208, 2.540132, 11.003425], [3.51974, 6.530203, 10.311814], [5.855923, 5.02857, 9.603773], [3.51974, 3.546411, 8.894538], [5.855788, 2.040094, 8.197303], [3.51974, 6.035235, 7.487423], [1.225527, 2.223755, 21.727314], [3.51974, 0.746892, 22.402941], [1.228479, -0.725738, 23.093106], [3.51974, 3.175068, 23.79654], [1.156084, 1.763118, 24.525768], [3.51974, 0.255422, 25.143483], [1.193016, 4.264358, 25.93346], [3.51974, 2.74484, 26.547543], [1.186723, 1.297722, 27.409584], [3.51974, -0.260031, 27.903737], [5.855975, 3.828667, 0.618162], [8.193999, 2.243291, 0.762015], [5.855429, 1.098217, 2.210555], [8.193999, -0.493031, 2.097628], [5.855274, 4.072549, 3.86591], [8.193999, 2.50524, 3.372033], [5.856677, 1.558843, 5.338919], [8.193999, 5.521588, 4.727552], [5.856166, 4.532731, 6.786124], [8.193999, 3.038781, 6.088631], [1.162107, -0.257985, 20.30655], [8.193999, 3.731365, 21.018386], [1.198086, 2.733264, 18.966965], [8.193999, 1.233935, 19.584684], [1.190483, 0.253127, 17.603265], [8.193999, 4.187856, 18.109969], [1.190238, 3.254976, 16.324498], [8.193999, 1.682841, 16.477176], [1.189336, 6.036445, 14.990996], [8.193999, 4.448666, 14.906269], [1.176877, 3.058891, 13.710307], [8.193999, 1.487933, 13.234889], [1.183999, 5.531674, 12.363961], [8.193999, 4.013118, 11.757986], [1.184273, 2.540132, 11.003425], [8.193999, 6.530264, 10.307967], [1.183557, 5.02857, 9.603773], [8.193999, 3.545408, 8.893447], [1.183693, 2.040094, 8.197303], [8.193999, 6.03503, 7.490317]]}}, {"cell": "Σ11(332) tilt boundary with one Ru", "site": "in place of one Ta, 0.0 Å from site 5, 14 neighbours at 2.57–3.62 Å and the next at 4.53", "energy_from_the_grain_eV": 0.163, "k_mesh": [4, 6, 1], "energy_eV": -791484.8952031159, "stress_GPa": [[-0.5425, -0.0, -0.0], [-0.0, 0.6083, 0.0701], [-0.0, 0.0701, 1.2736]], "total_site_moment_bohr_magnetons": 0.0, "start_made_by": "relaxation in the learned potential PET-OMat", "start_angstrom": {"symbols": ["Ta", "Ta", "Ta", "Ta", "Ta", "Ta", "Ta", "Ta", "Ta", "Ta", "Ta", "Ta", "Ta", "Ta", "Ta", "Ta", "Ta", "Ta", "Ta", "Ta", "Ta", "Ta", "Ta", "Ta", "Ta", "Ta", "Ta", "Ta", "Ta", "Ta", "Ta", "Ta", "Ta", "Ta", "Ta", "Ta", "Ta", "Ta", "Ta", "Ta", "Ta", "Ta", "Ta", "Ta", "Ru", "Ta", "Ta", "Ta", "Ta", "Ta", "Ta", "Ta", "Ta", "Ta", "Ta", "Ta", "Ta", "Ta", "Ta", "Ta", "Ta", "Ta", "Ta", "Ta", "Ta", "Ta", "Ta", "Ta", "Ta", "Ta", "Ta", "Ta", "Ta", "Ta", "Ta", "Ta", "Ta", "Ta", "Ta", "Ta"], "cell": [[9.348517, 0.0, 0.0], [0.0, 5.481054, 0.0], [0.0, 0.0, 28.438871]], "positions": [[5.856869, 3.330855, 22.041831], [8.188968, 1.727102, 22.04305], [5.856869, 0.335211, 23.288523], [8.206432, 4.25326, 23.797448], [5.856869, 2.805206, 24.63867], [8.238433, 1.32215, 25.238011], [5.856869, 5.309125, 25.970663], [8.180234, 3.818259, 26.694719], [5.856869, 2.303339, 27.372995], [8.204491, 0.820221, 28.080775], [1.18261, 4.800306, 0.336518], [3.509709, 3.304776, 1.045729], [1.18261, 1.806985, 1.750368], [3.520963, 0.31236, 2.453998], [1.18261, 4.315459, 3.197089], [3.517761, 2.803289, 3.818297], [1.18261, 1.351471, 4.665071], [3.519293, 5.276062, 5.182147], [1.18261, 3.860614, 6.301153], [3.520509, 2.274008, 6.460453], [5.856869, 0.510473, 20.684633], [3.512774, 4.392767, 20.522859], [5.856869, 2.982733, 19.432943], [3.512204, 1.432544, 18.898502], [5.856869, -0.026902, 18.058785], [3.514569, 3.950607, 17.440277], [5.856869, 2.47098, 16.70529], [3.514787, 0.983812, 16.00104], [5.856869, 4.960135, 15.297809], [3.516626, 3.47847, 14.588869], [5.856869, 1.974184, 13.895988], [3.517788, 0.491367, 13.186234], [5.856869, 4.472242, 12.479701], [3.518389, 2.982403, 11.786046], [5.856869, 1.508195, 11.032014], [3.518809, 5.474407, 10.4279], [5.856869, 4.030064, 9.554325], [3.518654, 2.468129, 9.074167], [5.856869, 1.07975, 7.881403], [3.519259, 4.972889, 7.801361], [1.18261, 3.277023, 22.17256], [3.52477, 1.727102, 22.04305], [1.18261, 0.354952, 23.341577], [3.507306, 4.25326, 23.797448], [1.18261, 2.782452, 24.675262], [3.475305, 1.32215, 25.238011], [1.18261, 5.23822, 25.992877], [3.533504, 3.818259, 26.694719], [1.18261, 2.302047, 27.345157], [3.509247, 0.820221, 28.080775], [5.856869, 4.794446, 0.349884], [8.204029, 3.304776, 1.045729], [5.856869, 1.808006, 1.751308], [8.192775, 0.31236, 2.453998], [5.856869, 4.315589, 3.198322], [8.195976, 2.803289, 3.818297], [5.856869, 1.35392, 4.660312], [8.194445, 5.276062, 5.182147], [5.856869, 3.86369, 6.297268], [8.193229, 2.274008, 6.460453], [1.18261, 0.472379, 20.740463], [8.200964, 4.392767, 20.522859], [1.18261, 2.972609, 19.502336], [8.201534, 1.432544, 18.898502], [1.18261, -0.038585, 18.094147], [8.199168, 3.950607, 17.440277], [1.18261, 2.466425, 16.734511], [8.19895, 0.983812, 16.00104], [1.18261, 4.955914, 15.312344], [8.197112, 3.47847, 14.588869], [1.18261, 1.97196, 13.905298], [8.195949, 0.491367, 13.186234], [1.18261, 4.470866, 12.485005], [8.195348, 2.982403, 11.786046], [1.18261, 1.507669, 11.03542], [8.194929, 5.474407, 10.4279], [1.18261, 4.030738, 9.558053], [8.195084, 2.468129, 9.074167], [1.18261, 1.079834, 7.885076], [8.194479, 4.972889, 7.801361]]}, "relaxed_by_dft_angstrom": {"symbols": ["Ta", "Ta", "Ta", "Ta", "Ta", "Ta", "Ta", "Ta", "Ta", "Ta", "Ta", "Ta", "Ta", "Ta", "Ta", "Ta", "Ta", "Ta", "Ta", "Ta", "Ta", "Ta", "Ta", "Ta", "Ta", "Ta", "Ta", "Ta", "Ta", "Ta", "Ta", "Ta", "Ta", "Ta", "Ta", "Ta", "Ta", "Ta", "Ta", "Ta", "Ta", "Ta", "Ta", "Ta", "Ru", "Ta", "Ta", "Ta", "Ta", "Ta", "Ta", "Ta", "Ta", "Ta", "Ta", "Ta", "Ta", "Ta", "Ta", "Ta", "Ta", "Ta", "Ta", "Ta", "Ta", "Ta", "Ta", "Ta", "Ta", "Ta", "Ta", "Ta", "Ta", "Ta", "Ta", "Ta", "Ta", "Ta", "Ta", "Ta"], "cell": [[9.348517, 0.0, 0.0], [0.0, 5.481054, 0.0], [0.0, 0.0, 28.438871]], "positions": [[5.856869, 3.278263, 22.003499], [8.187268, 1.697447, 22.113868], [5.856869, 0.28714, 23.268817], [8.20053, 4.227005, 23.810142], [5.856869, 2.779094, 24.623088], [8.235452, 1.290729, 25.229821], [5.856869, 5.285256, 25.966823], [8.179154, 3.787271, 26.691221], [5.856869, 2.278735, 27.376566], [8.200394, 0.795251, 28.07273], [1.18261, 4.775248, 0.333622], [3.513335, 3.289216, 1.042373], [1.18261, 1.792622, 1.748942], [3.52214, 0.299621, 2.448191], [1.18261, 4.302196, 3.193673], [3.51657, 2.786651, 3.815236], [1.18261, 1.334404, 4.66101], [3.517589, 5.256483, 5.176316], [1.18261, 3.844775, 6.314147], [3.519823, 2.254953, 6.451827], [5.856869, 0.548989, 20.657217], [3.506792, 4.435597, 20.595261], [5.856869, 3.036739, 19.39709], [3.509917, 1.466594, 18.914151], [5.856869, 0.017584, 18.043973], [3.516261, 3.976452, 17.452591], [5.856869, 2.500445, 16.691347], [3.515586, 1.003168, 16.005368], [5.856869, 4.981412, 15.294029], [3.514718, 3.493721, 14.590576], [5.856869, 1.991098, 13.894218], [3.516614, 0.505994, 13.186076], [5.856869, 4.486946, 12.481851], [3.518416, 2.995703, 11.783303], [5.856869, 1.52186, 11.035498], [3.518864, 5.489975, 10.421621], [5.856869, 4.045524, 9.562779], [3.520152, 2.485457, 9.066739], [5.856869, 1.089028, 7.898778], [3.519756, 4.982164, 7.789945], [1.18261, 3.258856, 22.142568], [3.52647, 1.697447, 22.113868], [1.18261, 0.309738, 23.323936], [3.513207, 4.227005, 23.810142], [1.18261, 2.756592, 24.664111], [3.478285, 1.290729, 25.229821], [1.18261, 5.21792, 25.992507], [3.534583, 3.787271, 26.691221], [1.18261, 2.272091, 27.348874], [3.513344, 0.795251, 28.07273], [5.856869, 4.783965, 0.351561], [8.200403, 3.289216, 1.042373], [5.856869, 1.798214, 1.753454], [8.191598, 0.299621, 2.448191], [5.856869, 4.302525, 3.200314], [8.197167, 2.786651, 3.815236], [5.856869, 1.335911, 4.664526], [8.196149, 5.256483, 5.176316], [5.856869, 3.843549, 6.320228], [8.193915, 2.254953, 6.451827], [1.18261, 0.53031, 20.719279], [8.206945, 4.435597, 20.595261], [1.18261, 3.0212, 19.473768], [8.203821, 1.466594, 18.914151], [1.18261, -0.002673, 18.083467], [8.197477, 3.976452, 17.452591], [1.18261, 2.492582, 16.726805], [8.198151, 1.003168, 16.005368], [1.18261, 4.977354, 15.310495], [8.19902, 3.493721, 14.590576], [1.18261, 1.985948, 13.898199], [8.197124, 0.505994, 13.186076], [1.18261, 4.483664, 12.483009], [8.195322, 2.995703, 11.783303], [1.18261, 1.521034, 11.033474], [8.194873, 5.489975, 10.421621], [1.18261, 4.045384, 9.557759], [8.193586, 2.485457, 9.066739], [1.18261, 1.087917, 7.8967], [8.193982, 4.982164, 7.789945]]}}, {"cell": "clean Σ5(310) tilt boundary", "k_mesh": [3, 3, 2], "energy_eV": -1073966.1591123475, "stress_GPa": [[4.445, -0.6152, -0.0], [-0.6152, 2.4712, -0.0], [-0.0, -0.0, -0.3537]], "total_site_moment_bohr_magnetons": 0.0, "start_made_by": "relaxation in the learned potential PET-OMat", "start_angstrom": {"symbols": ["Ta", "Ta", "Ta", "Ta", "Ta", "Ta", "Ta", "Ta", "Ta", "Ta", "Ta", "Ta", "Ta", "Ta", "Ta", "Ta", "Ta", "Ta", "Ta", "Ta", "Ta", "Ta", "Ta", "Ta", "Ta", "Ta", "Ta", "Ta", "Ta", "Ta", "Ta", "Ta", "Ta", "Ta", "Ta", "Ta", "Ta", "Ta", "Ta", "Ta", "Ta", "Ta", "Ta", "Ta", "Ta", "Ta", "Ta", "Ta", "Ta", "Ta", "Ta", "Ta", "Ta", "Ta", "Ta", "Ta", "Ta", "Ta", "Ta", "Ta", "Ta", "Ta", "Ta", "Ta", "Ta", "Ta", "Ta", "Ta", "Ta", "Ta", "Ta", "Ta", "Ta", "Ta", "Ta", "Ta", "Ta", "Ta", "Ta", "Ta", "Ta", "Ta", "Ta", "Ta", "Ta", "Ta", "Ta", "Ta", "Ta", "Ta", "Ta", "Ta", "Ta", "Ta", "Ta", "Ta", "Ta", "Ta", "Ta", "Ta", "Ta", "Ta", "Ta", "Ta", "Ta", "Ta", "Ta", "Ta"], "cell": [[9.9156, 0.0, 0.0], [0.0, 10.45196, 0.0], [0.0, 0.0, 19.384134]], "positions": [[1.905677, 3.169323, 15.113275], [3.270764, 1.072866, 16.340495], [3.306898, 4.195458, 17.277204], [1.675744, 2.128927, 18.342843], [9.922451, 0.007897, 19.390489], [3.295758, 3.112848, 1.054], [1.664604, 1.046316, 2.11964], [1.700738, 4.168909, 3.056348], [3.065825, 2.072451, 4.283569], [1.079377, 0.556333, 13.975636], [4.097064, 3.685856, 12.748415], [2.480598, 1.582468, 11.811707], [2.502044, 4.741917, 10.746067], [0.833151, 2.620887, 9.698422], [2.469458, 0.499858, 8.650776], [2.490904, 3.659306, 7.585136], [0.874438, 1.555919, 6.648428], [3.892125, 4.685441, 5.421208], [3.558277, 8.395303, 15.113275], [4.923364, 6.298846, 16.340495], [4.959498, 9.421438, 17.277204], [3.328344, 7.354907, 18.342843], [1.659451, 5.233877, 19.390489], [4.948358, 8.338828, 1.054], [3.317204, 6.272296, 2.11964], [3.353338, 9.394889, 3.056348], [4.718425, 7.298431, 4.283569], [2.731977, 5.782313, 13.975636], [5.749664, 8.911836, 12.748415], [4.133198, 6.808448, 11.811707], [4.154644, 9.967897, 10.746067], [2.485751, 7.846867, 9.698422], [4.122058, 5.725838, 8.650776], [4.143504, 8.885286, 7.585136], [2.527038, 6.781899, 6.648428], [5.544725, 9.911421, 5.421208], [5.210877, 3.169323, 15.113275], [6.575964, 1.072866, 16.340495], [6.612098, 4.195458, 17.277204], [4.980944, 2.128927, 18.342843], [3.312051, 0.007897, 19.390489], [6.600958, 3.112848, 1.054], [4.969804, 1.046316, 2.11964], [5.005938, 4.168909, 3.056348], [6.371025, 2.072451, 4.283569], [4.384577, 0.556333, 13.975636], [7.402264, 3.685856, 12.748415], [5.785798, 1.582468, 11.811707], [5.807244, 4.741917, 10.746067], [4.138351, 2.620887, 9.698422], [5.774658, 0.499858, 8.650776], [5.796104, 3.659306, 7.585136], [4.179638, 1.555919, 6.648428], [7.197325, 4.685441, 5.421208], [6.863477, 8.395303, 15.113275], [8.228564, 6.298846, 16.340495], [8.264698, 9.421438, 17.277204], [6.633544, 7.354907, 18.342843], [4.964651, 5.233877, 19.390489], [8.253558, 8.338828, 1.054], [6.622404, 6.272296, 2.11964], [6.658538, 9.394889, 3.056348], [8.023625, 7.298431, 4.283569], [6.037177, 5.782313, 13.975636], [9.054864, 8.911836, 12.748415], [7.438398, 6.808448, 11.811707], [7.459844, 9.967897, 10.746067], [5.790951, 7.846867, 9.698422], [7.427258, 5.725838, 8.650776], [7.448704, 8.885286, 7.585136], [5.832238, 6.781899, 6.648428], [8.849925, 9.911421, 5.421208], [8.516077, 3.169323, 15.113275], [9.881164, 1.072866, 16.340495], [9.917298, 4.195458, 17.277204], [8.286144, 2.128927, 18.342843], [6.617251, 0.007897, 19.390489], [9.906158, 3.112848, 1.054], [8.275004, 1.046316, 2.11964], [8.311138, 4.168909, 3.056348], [9.676225, 2.072451, 4.283569], [7.689777, 0.556333, 13.975636], [0.791864, 3.685856, 12.748415], [9.090998, 1.582468, 11.811707], [9.112444, 4.741917, 10.746067], [7.443551, 2.620887, 9.698422], [9.079858, 0.499858, 8.650776], [9.101304, 3.659306, 7.585136], [7.484838, 1.555919, 6.648428], [0.586925, 4.685441, 5.421208], [0.253077, 8.395303, 15.113275], [1.618164, 6.298846, 16.340495], [1.654298, 9.421438, 17.277204], [0.023144, 7.354907, 18.342843], [8.269851, 5.233877, 19.390489], [1.643158, 8.338828, 1.054], [9.927604, 6.272296, 2.11964], [0.048138, 9.394889, 3.056348], [1.413225, 7.298431, 4.283569], [9.342377, 5.782313, 13.975636], [2.444464, 8.911836, 12.748415], [0.827998, 6.808448, 11.811707], [0.849444, 9.967897, 10.746067], [9.096151, 7.846867, 9.698422], [0.816858, 5.725838, 8.650776], [0.838304, 8.885286, 7.585136], [9.137438, 6.781899, 6.648428], [2.239525, 9.911421, 5.421208]]}, "relaxed_by_dft_angstrom": {"symbols": ["Ta", "Ta", "Ta", "Ta", "Ta", "Ta", "Ta", "Ta", "Ta", "Ta", "Ta", "Ta", "Ta", "Ta", "Ta", "Ta", "Ta", "Ta", "Ta", "Ta", "Ta", "Ta", "Ta", "Ta", "Ta", "Ta", "Ta", "Ta", "Ta", "Ta", "Ta", "Ta", "Ta", "Ta", "Ta", "Ta", "Ta", "Ta", "Ta", "Ta", "Ta", "Ta", "Ta", "Ta", "Ta", "Ta", "Ta", "Ta", "Ta", "Ta", "Ta", "Ta", "Ta", "Ta", "Ta", "Ta", "Ta", "Ta", "Ta", "Ta", "Ta", "Ta", "Ta", "Ta", "Ta", "Ta", "Ta", "Ta", "Ta", "Ta", "Ta", "Ta", "Ta", "Ta", "Ta", "Ta", "Ta", "Ta", "Ta", "Ta", "Ta", "Ta", "Ta", "Ta", "Ta", "Ta", "Ta", "Ta", "Ta", "Ta", "Ta", "Ta", "Ta", "Ta", "Ta", "Ta", "Ta", "Ta", "Ta", "Ta", "Ta", "Ta", "Ta", "Ta", "Ta", "Ta", "Ta", "Ta"], "cell": [[9.9156, 0.0, 0.0], [0.0, 10.45196, 0.0], [0.0, 0.0, 19.384134]], "positions": [[1.894236, 3.07881, 15.076923], [3.283706, 1.064273, 16.367725], [3.313852, 4.16955, 17.258926], [1.668382, 2.124021, 18.364263], [9.922451, 0.007897, 19.390489], [3.30312, 3.117753, 1.03258], [1.65765, 1.072225, 2.137918], [1.687796, 4.177501, 3.029118], [3.077266, 2.162964, 4.31992], [1.067936, 0.46582, 14.011987], [4.110006, 3.677263, 12.721185], [2.487552, 1.55656, 11.829985], [2.494682, 4.737011, 10.724647], [0.833151, 2.620887, 9.698422], [2.47682, 0.504763, 8.672196], [2.48395, 3.685215, 7.566859], [0.861496, 1.564511, 6.675658], [3.903566, 4.775954, 5.384856], [3.546836, 8.30479, 15.076923], [4.936306, 6.290253, 16.367725], [4.966452, 9.39553, 17.258926], [3.320982, 7.350001, 18.364263], [1.659451, 5.233877, 19.390489], [4.95572, 8.343733, 1.03258], [3.31025, 6.298205, 2.137918], [3.340396, 9.403481, 3.029118], [4.729866, 7.388944, 4.31992], [2.720536, 5.6918, 14.011987], [5.762606, 8.903243, 12.721185], [4.140152, 6.78254, 11.829985], [4.147282, 9.962991, 10.724647], [2.485751, 7.846867, 9.698422], [4.12942, 5.730743, 8.672196], [4.13655, 8.911195, 7.566859], [2.514096, 6.790491, 6.675658], [5.556166, 10.001934, 5.384856], [5.199436, 3.07881, 15.076923], [6.588906, 1.064273, 16.367725], [6.619052, 4.16955, 17.258926], [4.973582, 2.124021, 18.364263], [3.312051, 0.007897, 19.390489], [6.60832, 3.117753, 1.03258], [4.96285, 1.072225, 2.137918], [4.992996, 4.177501, 3.029118], [6.382466, 2.162964, 4.31992], [4.373136, 0.46582, 14.011987], [7.415206, 3.677263, 12.721185], [5.792752, 1.55656, 11.829985], [5.799882, 4.737011, 10.724647], [4.138351, 2.620887, 9.698422], [5.78202, 0.504763, 8.672196], [5.78915, 3.685215, 7.566859], [4.166696, 1.564511, 6.675658], [7.208766, 4.775954, 5.384856], [6.852036, 8.30479, 15.076923], [8.241506, 6.290253, 16.367725], [8.271652, 9.39553, 17.258926], [6.626182, 7.350001, 18.364263], [4.964651, 5.233877, 19.390489], [8.26092, 8.343733, 1.03258], [6.61545, 6.298205, 2.137918], [6.645596, 9.403481, 3.029118], [8.035066, 7.388944, 4.31992], [6.025736, 5.6918, 14.011987], [9.067806, 8.903243, 12.721185], [7.445352, 6.78254, 11.829985], [7.452482, 9.962991, 10.724647], [5.790951, 7.846867, 9.698422], [7.43462, 5.730743, 8.672196], [7.44175, 8.911195, 7.566859], [5.819296, 6.790491, 6.675658], [8.861366, 10.001934, 5.384856], [8.504636, 3.07881, 15.076923], [9.894106, 1.064273, 16.367725], [9.924252, 4.16955, 17.258926], [8.278782, 2.124021, 18.364263], [6.617251, 0.007897, 19.390489], [9.91352, 3.117753, 1.03258], [8.26805, 1.072225, 2.137918], [8.298196, 4.177501, 3.029118], [9.687666, 2.162964, 4.31992], [7.678336, 0.46582, 14.011987], [0.804806, 3.677263, 12.721185], [9.097952, 1.55656, 11.829985], [9.105082, 4.737011, 10.724647], [7.443551, 2.620887, 9.698422], [9.08722, 0.504763, 8.672196], [9.09435, 3.685215, 7.566859], [7.471896, 1.564511, 6.675658], [0.598366, 4.775954, 5.384856], [0.241636, 8.30479, 15.076923], [1.631106, 6.290253, 16.367725], [1.661252, 9.39553, 17.258926], [0.015782, 7.350001, 18.364263], [8.269851, 5.233877, 19.390489], [1.65052, 8.343733, 1.03258], [9.92065, 6.298205, 2.137918], [0.035196, 9.403481, 3.029118], [1.424666, 7.388944, 4.31992], [9.330936, 5.6918, 14.011987], [2.457406, 8.903243, 12.721185], [0.834952, 6.78254, 11.829985], [0.842082, 9.962991, 10.724647], [9.096151, 7.846867, 9.698422], [0.82422, 5.730743, 8.672196], [0.83135, 8.911195, 7.566859], [9.124496, 6.790491, 6.675658], [2.250966, 10.001934, 5.384856]]}}, {"cell": "Σ5(310) tilt boundary with one Ru", "site": "in place of one Ta, 0.1 Å from site 2, 13 neighbours at 2.57–3.45 Å and the next at 4.49", "energy_from_the_grain_eV": -0.078, "k_mesh": [3, 3, 2], "energy_eV": -1069913.9181229211, "stress_GPa": [[4.4999, -0.5141, -0.0536], [-0.5141, 2.7231, 0.0716], [-0.0536, 0.0716, 0.2534]], "total_site_moment_bohr_magnetons": 0.0, "start_made_by": "relaxation in the learned potential PET-OMat", "start_angstrom": {"symbols": ["Ta", "Ta", "Ta", "Ta", "Ta", "Ta", "Ta", "Ta", "Ta", "Ta", "Ta", "Ta", "Ta", "Ta", "Ta", "Ta", "Ru", "Ta", "Ta", "Ta", "Ta", "Ta", "Ta", "Ta", "Ta", "Ta", "Ta", "Ta", "Ta", "Ta", "Ta", "Ta", "Ta", "Ta", "Ta", "Ta", "Ta", "Ta", "Ta", "Ta", "Ta", "Ta", "Ta", "Ta", "Ta", "Ta", "Ta", "Ta", "Ta", "Ta", "Ta", "Ta", "Ta", "Ta", "Ta", "Ta", "Ta", "Ta", "Ta", "Ta", "Ta", "Ta", "Ta", "Ta", "Ta", "Ta", "Ta", "Ta", "Ta", "Ta", "Ta", "Ta", "Ta", "Ta", "Ta", "Ta", "Ta", "Ta", "Ta", "Ta", "Ta", "Ta", "Ta", "Ta", "Ta", "Ta", "Ta", "Ta", "Ta", "Ta", "Ta", "Ta", "Ta", "Ta", "Ta", "Ta", "Ta", "Ta", "Ta", "Ta", "Ta", "Ta", "Ta", "Ta", "Ta", "Ta", "Ta", "Ta"], "cell": [[9.9156, 0.0, 0.0], [0.0, 10.45196, 0.0], [0.0, 0.0, 19.384134]], "positions": [[1.891404, 3.089811, 15.078251], [3.283537, 1.071599, 16.371346], [3.31395, 4.173434, 17.266807], [1.667207, 2.127616, 18.376692], [9.919472, 0.012247, 19.401704], [3.304787, 3.127612, 1.032701], [1.674888, 1.072362, 2.169214], [1.682419, 4.202469, 3.011845], [2.996226, 2.26036, 4.362121], [1.068823, 0.467298, 14.014907], [4.110408, 3.676854, 12.717928], [2.497956, 1.54507, 11.824449], [2.497854, 4.728969, 10.70908], [0.833707, 2.629052, 9.738601], [2.471703, 0.511953, 8.652842], [2.449313, 3.614678, 7.52509], [0.836187, 1.597185, 6.766284], [3.965387, 4.76975, 5.420075], [3.543527, 8.314549, 15.08498], [4.938798, 6.296324, 16.373138], [4.963876, 9.402582, 17.271124], [3.32118, 7.360317, 18.378434], [1.657215, 5.246354, 19.406666], [4.938735, 8.355869, 1.056929], [3.304923, 6.327775, 2.153181], [3.350715, 9.403652, 3.115076], [4.829678, 7.35598, 4.2873], [2.719478, 5.702252, 14.014254], [5.76101, 8.89762, 12.720748], [4.138455, 6.776813, 11.816346], [4.149424, 9.958229, 10.713551], [2.489023, 7.853852, 9.685933], [4.115674, 5.717454, 8.657478], [4.106088, 8.924938, 7.540196], [2.512881, 6.769052, 6.654931], [5.664439, 9.961816, 5.4213], [5.202632, 3.08357, 15.077747], [6.588396, 1.068299, 16.373407], [6.619626, 4.17396, 17.264477], [4.972384, 2.126738, 18.373014], [3.30961, 0.01633, 19.405116], [6.613688, 3.118173, 1.0489], [4.939349, 1.080195, 2.16116], [4.991489, 4.19687, 3.024603], [6.358839, 2.187919, 4.335789], [4.375445, 0.468772, 14.013378], [7.415099, 3.67245, 12.721818], [5.793821, 1.550219, 11.827184], [5.798283, 4.729344, 10.721929], [4.131569, 2.610015, 9.688218], [5.786083, 0.495256, 8.660222], [5.792725, 3.658767, 7.561769], [4.182177, 1.526669, 6.643293], [7.189526, 4.799082, 5.393434], [6.846378, 8.310994, 15.082526], [8.244154, 6.29606, 16.367107], [8.270611, 9.398897, 17.264565], [6.626585, 7.353917, 18.367838], [4.965952, 5.240501, 19.395486], [8.259027, 8.346546, 1.02813], [6.639154, 6.289671, 2.130908], [6.643929, 9.417733, 3.016919], [8.02757, 7.398173, 4.326718], [6.025534, 5.694307, 14.012834], [9.067056, 8.896718, 12.723826], [7.44757, 6.776914, 11.825746], [7.455519, 9.958458, 10.723776], [5.786102, 7.841607, 9.698327], [7.437932, 5.711554, 8.674793], [7.458278, 8.898693, 7.589076], [5.815288, 6.79714, 6.695466], [8.89295, 9.952856, 5.41348], [8.508177, 3.08094, 15.080778], [9.896824, 1.068806, 16.376237], [9.922799, 4.176205, 17.266387], [8.277198, 2.127583, 18.375781], [6.612808, 0.014752, 19.407149], [9.905356, 3.11598, 1.048443], [8.257894, 1.095078, 2.161558], [8.322444, 4.140589, 3.067299], [9.818909, 2.110756, 4.414525], [7.676761, 0.467152, 14.011691], [0.807927, 3.670973, 12.713652], [9.09663, 1.547185, 11.826052], [9.0999, 4.729675, 10.717353], [7.449884, 2.612866, 9.692105], [9.119049, 0.518763, 8.643116], [9.104755, 3.655637, 7.550946], [7.480341, 1.556278, 6.655952], [0.61561, 4.788679, 5.369984], [0.249811, 8.306212, 15.078946], [1.634786, 6.296417, 16.377746], [1.660532, 9.402448, 17.270591], [0.016274, 7.357715, 18.374156], [8.272472, 5.236097, 19.3993], [1.664181, 8.361326, 1.060333], [9.913162, 6.308406, 2.156612], [0.015739, 9.446332, 3.031307], [1.373839, 7.490914, 4.348645], [9.346548, 5.68835, 14.017453], [2.457772, 8.897161, 12.720536], [0.835533, 6.778354, 11.819776], [0.843699, 9.964043, 10.717798], [9.098633, 7.847793, 9.700458], [0.829469, 5.700641, 8.658691], [0.846485, 8.879425, 7.571561], [9.124768, 6.768942, 6.679964], [2.081279, 10.195565, 5.418321]]}, "relaxed_by_dft_angstrom": {"symbols": ["Ta", "Ta", "Ta", "Ta", "Ta", "Ta", "Ta", "Ta", "Ta", "Ta", "Ta", "Ta", "Ta", "Ta", "Ta", "Ta", "Ru", "Ta", "Ta", "Ta", "Ta", "Ta", "Ta", "Ta", "Ta", "Ta", "Ta", "Ta", "Ta", "Ta", "Ta", "Ta", "Ta", "Ta", "Ta", "Ta", "Ta", "Ta", "Ta", "Ta", "Ta", "Ta", "Ta", "Ta", "Ta", "Ta", "Ta", "Ta", "Ta", "Ta", "Ta", "Ta", "Ta", "Ta", "Ta", "Ta", "Ta", "Ta", "Ta", "Ta", "Ta", "Ta", "Ta", "Ta", "Ta", "Ta", "Ta", "Ta", "Ta", "Ta", "Ta", "Ta", "Ta", "Ta", "Ta", "Ta", "Ta", "Ta", "Ta", "Ta", "Ta", "Ta", "Ta", "Ta", "Ta", "Ta", "Ta", "Ta", "Ta", "Ta", "Ta", "Ta", "Ta", "Ta", "Ta", "Ta", "Ta", "Ta", "Ta", "Ta", "Ta", "Ta", "Ta", "Ta", "Ta", "Ta", "Ta", "Ta"], "cell": [[9.9156, 0.0, 0.0], [0.0, 10.45196, 0.0], [0.0, 0.0, 19.384134]], "positions": [[1.765816, 3.166658, 15.125761], [3.257573, 1.091808, 16.314514], [3.322964, 4.168202, 17.264111], [1.687583, 2.137024, 18.365496], [9.936956, 0.015266, 19.400133], [3.30753, 3.126916, 1.027247], [1.697586, 1.06324, 2.146671], [1.692164, 4.200807, 3.018309], [3.024961, 2.206404, 4.319841], [0.955684, 0.518273, 13.992682], [4.090673, 3.687985, 12.73695], [2.51495, 1.530483, 11.846944], [2.500263, 4.726474, 10.707837], [0.830987, 2.630904, 9.743811], [2.464001, 0.51101, 8.644418], [2.452486, 3.602175, 7.536899], [0.827403, 1.619494, 6.759773], [4.051304, 4.690974, 5.466202], [3.619252, 8.289249, 15.083215], [4.953116, 6.289301, 16.411409], [4.936183, 9.434084, 17.294438], [3.325573, 7.365488, 18.39913], [1.661983, 5.257804, 19.412682], [4.93158, 8.35502, 1.080125], [3.300769, 6.335741, 2.177563], [3.377231, 9.398383, 3.170657], [4.925445, 7.289881, 4.270023], [2.66007, 5.750072, 13.978939], [5.776817, 8.872062, 12.677508], [4.101923, 6.794356, 11.796365], [4.127973, 9.955566, 10.707055], [2.487228, 7.853133, 9.6721], [4.097346, 5.709623, 8.640044], [4.083484, 8.930972, 7.515287], [2.5366, 6.76771, 6.602343], [5.701305, 9.935326, 5.417219], [5.254007, 3.049072, 15.063734], [6.60742, 1.050599, 16.384305], [6.644228, 4.173801, 17.255598], [4.966867, 2.13343, 18.358176], [3.317143, 0.020854, 19.408911], [6.621575, 3.123448, 1.055711], [4.938528, 1.078716, 2.160115], [4.970831, 4.207775, 3.019045], [6.337093, 2.197745, 4.335618], [4.494192, 0.409396, 14.021214], [7.396341, 3.690794, 12.759151], [5.777724, 1.573214, 11.80717], [5.790749, 4.73252, 10.737248], [4.125695, 2.598444, 9.685887], [5.774784, 0.485445, 8.644009], [5.801408, 3.638976, 7.589349], [4.186358, 1.532738, 6.625061], [7.135007, 4.810773, 5.40072], [6.728068, 8.383651, 15.115769], [8.219073, 6.321267, 16.318359], [8.280447, 9.393839, 17.262218], [6.644666, 7.365935, 18.360308], [4.975826, 5.238959, 19.39525], [8.271575, 8.353303, 1.020493], [6.663836, 6.267611, 2.108232], [6.656232, 9.418392, 2.999591], [8.0242, 7.387414, 4.302522], [5.920005, 5.736591, 13.992855], [9.050734, 8.906813, 12.731587], [7.469312, 6.754009, 11.847829], [7.462712, 9.961124, 10.71116], [5.779013, 7.835974, 9.694247], [7.442765, 5.709138, 8.682394], [7.472018, 8.89101, 7.601558], [5.798562, 6.80491, 6.718193], [8.916063, 9.92721, 5.442233], [8.57005, 3.055865, 15.086741], [9.911627, 1.062913, 16.414587], [9.897036, 4.21196, 17.288554], [8.279994, 2.136059, 18.391937], [6.610835, 0.022245, 19.411081], [9.908358, 3.125179, 1.062502], [8.254659, 1.110399, 2.162504], [8.35086, 4.150141, 3.101275], [9.844727, 2.073763, 4.395402], [7.612591, 0.512933, 13.971306], [0.819849, 3.646394, 12.692189], [9.062241, 1.567398, 11.808021], [9.092257, 4.725289, 10.722229], [7.445559, 2.613066, 9.688642], [9.109833, 0.526148, 8.634754], [9.101193, 3.653743, 7.54558], [7.474948, 1.548514, 6.646029], [0.616863, 4.77346, 5.377363], [0.295516, 8.284086, 15.061846], [1.653093, 6.28831, 16.388311], [1.690032, 9.40385, 17.262818], [0.016922, 7.369001, 18.363349], [8.27912, 5.242509, 19.395942], [1.678149, 8.366409, 1.076804], [9.91822, 6.305385, 2.145239], [0.014409, 9.486149, 3.028393], [1.275217, 7.497092, 4.353384], [9.458122, 5.637542, 14.034624], [2.43441, 8.916406, 12.759132], [0.827634, 6.800227, 11.807257], [0.844953, 9.968504, 10.724818], [9.098952, 7.832638, 9.70749], [0.834024, 5.694937, 8.642469], [0.852209, 8.856486, 7.58809], [9.114347, 6.76563, 6.674313], [2.030296, 10.177761, 5.451187]]}}, {"cell": "Σ5(310) tilt boundary with one Ru", "site": "in place of one Ta, 0.0 Å from site 4, with like sites only 2.81 Å apart, 14 neighbours at 2.69–3.50 Å and the next at 4.53", "energy_from_the_grain_eV": 0.105, "k_mesh": [3, 3, 2], "energy_eV": -1069913.7401836556, "stress_GPa": [[4.6698, -0.5549, -0.0394], [-0.5549, 2.8264, -0.0354], [-0.0394, -0.0354, 0.0675]], "total_site_moment_bohr_magnetons": 0.0, "start_made_by": "relaxation in the learned potential PET-OMat", "start_angstrom": {"symbols": ["Ta", "Ta", "Ta", "Ta", "Ta", "Ta", "Ta", "Ta", "Ta", "Ta", "Ta", "Ta", "Ta", "Ta", "Ta", "Ta", "Ta", "Ta", "Ta", "Ta", "Ta", "Ta", "Ta", "Ta", "Ta", "Ta", "Ta", "Ta", "Ta", "Ta", "Ta", "Ta", "Ta", "Ta", "Ta", "Ta", "Ta", "Ta", "Ta", "Ta", "Ta", "Ta", "Ta", "Ta", "Ta", "Ta", "Ta", "Ta", "Ta", "Ta", "Ta", "Ta", "Ta", "Ta", "Ta", "Ta", "Ta", "Ta", "Ta", "Ta", "Ta", "Ta", "Ta", "Ta", "Ta", "Ta", "Ru", "Ta", "Ta", "Ta", "Ta", "Ta", "Ta", "Ta", "Ta", "Ta", "Ta", "Ta", "Ta", "Ta", "Ta", "Ta", "Ta", "Ta", "Ta", "Ta", "Ta", "Ta", "Ta", "Ta", "Ta", "Ta", "Ta", "Ta", "Ta", "Ta", "Ta", "Ta", "Ta", "Ta", "Ta", "Ta", "Ta", "Ta", "Ta", "Ta", "Ta", "Ta"], "cell": [[9.9156, 0.0, 0.0], [0.0, 10.45196, 0.0], [0.0, 0.0, 19.384134]], "positions": [[1.882577, 3.094736, 15.092198], [3.287118, 1.070384, 16.349047], [3.297821, 4.186155, 17.267206], [1.676854, 2.132892, 18.370773], [9.923702, 0.020852, 19.395938], [3.297863, 3.129787, 1.037555], [1.656034, 1.086335, 2.141784], [1.686352, 4.189863, 3.040419], [3.076705, 2.170846, 4.330033], [0.977307, 0.512425, 13.982523], [4.123282, 3.644513, 12.71187], [2.494343, 1.541796, 11.839546], [2.49007, 4.723694, 10.738514], [0.833683, 2.610714, 9.702682], [2.478085, 0.49512, 8.68114], [2.486899, 3.675766, 7.575972], [0.862764, 1.553334, 6.685782], [3.941631, 4.756125, 5.413324], [3.662099, 8.250016, 15.03241], [4.94996, 6.283757, 16.39353], [4.969236, 9.412709, 17.251077], [3.31576, 7.362356, 18.365447], [1.656821, 5.250267, 19.398344], [4.953952, 8.358381, 1.036431], [3.302003, 6.316742, 2.146237], [3.340075, 9.415687, 3.033281], [4.722588, 7.40161, 4.337002], [2.764573, 5.64801, 14.027403], [5.810807, 8.916456, 12.655508], [4.129189, 6.788297, 11.840609], [4.121891, 9.946983, 10.729976], [2.484654, 7.831322, 9.713086], [4.131566, 5.722986, 8.687477], [4.142278, 8.899476, 7.583866], [2.519166, 6.773816, 6.678981], [5.570325, 9.99883, 5.410771], [5.155422, 3.106187, 15.099448], [6.590399, 1.090804, 16.366391], [6.626342, 4.17468, 17.26718], [4.969512, 2.133174, 18.36281], [3.311583, 0.015979, 19.387884], [6.606213, 3.129704, 1.039017], [4.9619, 1.084326, 2.141287], [4.987017, 4.194336, 3.028788], [6.357268, 2.187763, 4.339604], [4.446506, 0.43787, 14.018891], [7.400166, 3.647562, 12.742379], [5.840821, 1.492219, 11.800845], [5.800276, 4.722464, 10.738234], [4.138886, 2.603964, 9.712419], [5.805589, 0.479337, 8.711854], [5.795711, 3.661702, 7.582207], [4.16766, 1.553151, 6.689732], [7.222443, 4.771043, 5.409092], [6.864104, 8.320358, 15.041616], [8.239546, 6.306677, 16.374372], [8.266369, 9.415969, 17.259519], [6.631508, 7.366877, 18.376906], [4.961748, 5.246441, 19.399825], [8.258751, 8.358034, 1.036541], [6.613015, 6.314389, 2.14537], [6.643592, 9.416862, 3.036405], [8.026386, 7.401935, 4.335948], [5.983173, 5.721483, 13.999642], [9.020823, 8.929382, 12.645271], [7.445142, 6.750276, 11.830236], [7.448093, 9.940956, 10.688813], [5.811502, 7.863792, 9.712678], [7.436519, 5.730886, 8.686576], [7.442994, 8.893342, 7.553945], [5.817611, 6.782675, 6.69025], [8.901009, 9.994736, 5.414334], [8.532008, 3.090883, 15.090065], [9.913919, 1.072882, 16.392255], [9.925914, 4.190827, 17.27031], [8.273526, 2.140218, 18.377661], [6.616914, 0.021054, 19.396751], [9.91184, 3.132552, 1.042924], [8.262464, 1.089777, 2.147603], [8.294551, 4.191202, 3.038043], [9.681109, 2.180864, 4.33481], [7.774705, 0.467335, 14.076684], [0.786896, 3.65957, 12.732194], [9.054492, 1.516856, 11.77769], [9.10411, 4.723623, 10.74154], [7.442082, 2.632877, 9.690025], [9.063146, 0.481035, 8.708635], [9.100134, 3.665816, 7.577242], [7.473589, 1.545034, 6.684518], [0.602548, 4.777337, 5.406192], [0.171377, 8.361365, 15.067774], [1.624752, 6.326571, 16.34315], [1.681359, 9.393014, 17.241303], [0.021346, 7.367215, 18.359421], [8.26941, 5.248423, 19.397816], [1.650178, 8.358346, 1.030834], [9.91915, 6.312133, 2.145883], [0.030021, 9.418509, 3.025949], [1.397117, 7.418421, 4.343066], [9.311191, 5.732367, 14.008848], [2.441489, 8.915908, 12.765246], [0.839309, 6.77671, 11.841333], [0.862375, 9.952157, 10.727198], [9.073652, 7.862146, 9.71252], [0.823942, 5.724985, 8.688507], [0.838322, 8.901143, 7.583887], [9.127964, 6.788335, 6.690053], [2.266419, 9.999298, 5.40363]]}, "relaxed_by_dft_angstrom": {"symbols": ["Ta", "Ta", "Ta", "Ta", "Ta", "Ta", "Ta", "Ta", "Ta", "Ta", "Ta", "Ta", "Ta", "Ta", "Ta", "Ta", "Ta", "Ta", "Ta", "Ta", "Ta", "Ta", "Ta", "Ta", "Ta", "Ta", "Ta", "Ta", "Ta", "Ta", "Ta", "Ta", "Ta", "Ta", "Ta", "Ta", "Ta", "Ta", "Ta", "Ta", "Ta", "Ta", "Ta", "Ta", "Ta", "Ta", "Ta", "Ta", "Ta", "Ta", "Ta", "Ta", "Ta", "Ta", "Ta", "Ta", "Ta", "Ta", "Ta", "Ta", "Ta", "Ta", "Ta", "Ta", "Ta", "Ta", "Ru", "Ta", "Ta", "Ta", "Ta", "Ta", "Ta", "Ta", "Ta", "Ta", "Ta", "Ta", "Ta", "Ta", "Ta", "Ta", "Ta", "Ta", "Ta", "Ta", "Ta", "Ta", "Ta", "Ta", "Ta", "Ta", "Ta", "Ta", "Ta", "Ta", "Ta", "Ta", "Ta", "Ta", "Ta", "Ta", "Ta", "Ta", "Ta", "Ta", "Ta", "Ta"], "cell": [[9.9156, 0.0, 0.0], [0.0, 10.45196, 0.0], [0.0, 0.0, 19.384134]], "positions": [[1.805635, 3.161163, 15.132886], [3.272169, 1.076125, 16.323147], [3.297753, 4.194068, 17.27904], [1.700166, 2.134357, 18.365701], [9.941154, 0.017353, 19.393135], [3.308976, 3.125676, 1.031621], [1.698476, 1.065708, 2.124737], [1.715416, 4.179674, 3.054146], [3.127008, 2.127021, 4.306595], [0.880233, 0.569276, 13.954723], [4.116859, 3.654807, 12.696492], [2.492487, 1.534312, 11.855377], [2.481411, 4.727777, 10.723342], [0.811934, 2.614385, 9.703294], [2.471782, 0.496563, 8.695452], [2.472319, 3.685479, 7.57491], [0.831579, 1.559262, 6.728494], [4.026395, 4.69725, 5.441176], [3.734201, 8.235507, 15.042284], [4.98098, 6.265811, 16.414015], [4.971116, 9.433985, 17.270796], [3.328917, 7.362172, 18.368701], [1.669132, 5.253828, 19.405111], [4.96485, 8.352146, 1.047802], [3.297357, 6.328974, 2.160314], [3.363928, 9.393716, 3.074509], [4.833923, 7.345552, 4.30889], [2.753462, 5.684614, 13.999522], [5.799741, 8.877703, 12.656583], [4.095476, 6.808001, 11.806368], [4.107806, 9.950237, 10.742853], [2.465413, 7.841858, 9.710915], [4.109842, 5.732012, 8.683699], [4.108074, 8.90957, 7.575886], [2.524717, 6.763255, 6.641714], [5.528297, 10.017086, 5.388042], [5.116841, 3.112168, 15.098201], [6.599515, 1.094288, 16.356774], [6.66101, 4.160861, 17.240598], [4.977704, 2.137247, 18.351634], [3.327156, 0.009758, 19.385021], [6.630066, 3.127316, 1.040076], [4.977495, 1.061376, 2.132653], [4.98546, 4.216816, 3.004608], [6.265399, 2.225067, 4.352464], [4.518845, 0.416145, 14.024248], [7.353886, 3.646772, 12.795849], [5.828383, 1.496812, 11.794412], [5.803476, 4.727202, 10.750836], [4.133167, 2.599107, 9.716836], [5.806899, 0.474298, 8.704279], [5.806229, 3.649353, 7.602081], [4.155411, 1.561286, 6.703412], [7.137484, 4.805528, 5.395861], [6.802931, 8.376375, 15.084669], [8.23617, 6.315771, 16.339352], [8.2642, 9.418037, 17.272126], [6.654983, 7.364587, 18.364454], [4.980344, 5.244323, 19.39274], [8.269658, 8.352717, 1.02961], [6.656615, 6.293199, 2.125345], [6.666049, 9.405502, 3.041558], [8.080952, 7.363987, 4.294837], [5.874327, 5.77076, 13.96353], [9.001361, 8.93976, 12.642366], [7.450216, 6.736064, 11.856515], [7.438339, 9.939511, 10.691534], [5.796893, 7.867149, 9.70909], [7.425999, 5.743466, 8.699946], [7.429229, 8.90121, 7.548314], [5.793834, 6.79576, 6.725384], [8.970522, 9.9399, 5.436657], [8.639036, 3.034642, 15.086355], [9.941905, 1.042802, 16.417326], [9.921761, 4.215072, 17.291013], [8.285343, 2.139956, 18.380842], [6.628033, 0.026644, 19.400684], [9.924195, 3.125591, 1.058473], [8.255719, 1.101086, 2.165462], [8.319953, 4.167978, 3.078145], [9.79133, 2.127738, 4.313949], [7.735087, 0.48292, 14.038052], [0.804242, 3.637033, 12.71052], [9.022436, 1.546734, 11.773504], [9.07847, 4.728875, 10.746252], [7.432521, 2.640813, 9.689709], [9.038145, 0.483956, 8.700778], [9.06127, 3.684774, 7.573317], [7.489403, 1.535378, 6.647491], [0.558253, 4.800535, 5.389763], [0.166483, 8.355361, 15.0523], [1.62868, 6.324689, 16.336463], [1.713221, 9.377638, 17.226767], [0.030207, 7.367765, 18.351129], [8.284078, 5.239517, 19.392889], [1.672951, 8.35555, 1.036379], [9.937581, 6.287935, 2.135967], [0.02842, 9.442114, 3.006088], [1.320567, 7.449629, 4.340404], [9.399715, 5.667006, 14.021397], [2.408454, 8.926856, 12.807876], [0.827226, 6.788275, 11.832049], [0.8571, 9.963573, 10.752889], [9.060508, 7.866846, 9.719958], [0.814592, 5.732386, 8.680032], [0.84519, 8.884336, 7.607708], [9.100428, 6.805006, 6.69313], [2.190419, 10.028389, 5.400409]]}}, {"cell": "Σ5(310) tilt boundary with one Ru", "site": "interstitial, with like sites only 2.80 Å apart, 10 neighbours at 2.40–3.27 Å and the next at 3.98", "energy_from_the_grain_eV": 0.16, "k_mesh": [3, 3, 2], "energy_eV": -1079857.9802966341, "stress_GPa": [[1.6691, -0.3351, 0.5512], [-0.3351, 0.964, -0.0696], [0.5512, -0.0696, -1.3219]], "total_site_moment_bohr_magnetons": 0.0, "start_made_by": "relaxation in the learned potential PET-OMat", "start_angstrom": {"symbols": ["Ta", "Ta", "Ta", "Ta", "Ta", "Ta", "Ta", "Ta", "Ta", "Ta", "Ta", "Ta", "Ta", "Ta", "Ta", "Ta", "Ta", "Ta", "Ta", "Ta", "Ta", "Ta", "Ta", "Ta", "Ta", "Ta", "Ta", "Ta", "Ta", "Ta", "Ta", "Ta", "Ta", "Ta", "Ta", "Ta", "Ta", "Ta", "Ta", "Ta", "Ta", "Ta", "Ta", "Ta", "Ta", "Ta", "Ta", "Ta", "Ta", "Ta", "Ta", "Ta", "Ta", "Ta", "Ta", "Ta", "Ta", "Ta", "Ta", "Ta", "Ta", "Ta", "Ta", "Ta", "Ta", "Ta", "Ta", "Ta", "Ta", "Ta", "Ta", "Ta", "Ta", "Ta", "Ta", "Ta", "Ta", "Ta", "Ta", "Ta", "Ta", "Ta", "Ta", "Ta", "Ta", "Ta", "Ta", "Ta", "Ta", "Ta", "Ta", "Ta", "Ta", "Ta", "Ta", "Ta", "Ta", "Ta", "Ta", "Ta", "Ta", "Ta", "Ta", "Ta", "Ta", "Ta", "Ta", "Ta", "Ru"], "cell": [[9.9156, 0.0, 0.0], [0.0, 10.45196, 0.0], [0.0, 0.0, 19.384134]], "positions": [[1.960726, 3.050869, 15.063608], [3.335946, 1.077507, 16.385195], [3.372543, 4.184949, 17.249633], [1.735146, 2.151916, 18.33369], [10.010255, -0.013822, 19.294158], [3.403573, 3.151783, 1.022636], [1.75769, 1.060128, 2.025669], [1.753155, 4.253351, 2.986133], [2.846812, 2.183176, 4.433045], [1.072733, 0.455605, 14.019448], [4.075098, 3.684457, 12.735092], [2.430852, 1.574163, 11.863021], [2.424627, 4.750433, 10.760769], [0.743677, 2.643397, 9.739207], [2.358358, 0.476844, 8.780189], [2.379881, 3.713215, 7.624246], [0.741778, 1.574462, 6.734365], [3.757467, 4.95363, 5.389298], [3.562372, 8.302815, 15.079639], [4.977019, 6.30345, 16.376503], [5.015206, 9.400067, 17.248432], [3.376004, 7.36425, 18.364773], [1.738512, 5.249742, 19.36209], [5.009732, 8.365376, 1.029423], [3.387633, 6.328905, 2.134874], [3.378191, 9.453534, 3.037719], [4.707681, 7.499084, 4.356246], [2.714997, 5.688025, 14.02078], [5.720286, 8.910489, 12.754526], [4.097697, 6.793588, 11.846977], [4.100382, 9.958047, 10.771266], [2.424877, 7.851095, 9.722083], [4.055712, 5.77119, 8.700938], [4.098198, 8.940787, 7.567421], [2.412314, 6.857511, 6.734133], [5.508401, 10.175806, 5.320227], [5.213111, 3.098441, 15.073846], [6.615592, 1.08272, 16.364705], [6.658208, 4.182119, 17.262809], [5.035867, 2.145034, 18.36746], [3.392765, 0.023768, 19.382579], [6.718915, 3.135314, 1.023293], [5.015787, 1.140896, 2.238961], [5.107393, 4.175698, 3.035908], [7.175903, 1.94617, 3.94812], [4.3282, 0.491782, 14.015208], [7.373958, 3.686634, 12.738506], [5.749765, 1.565031, 11.862712], [5.740686, 4.751982, 10.732087], [4.050689, 2.635154, 9.758744], [5.737758, 0.511826, 8.752133], [5.67549, 3.752378, 7.675281], [3.91089, 1.464428, 6.913614], [7.160199, 4.807463, 5.393336], [6.886842, 8.290498, 15.065606], [8.275172, 6.293044, 16.375616], [8.308207, 9.401003, 17.22211], [6.673215, 7.361153, 18.361762], [5.03554, 5.247872, 19.409807], [8.318677, 8.350294, 0.997925], [6.674188, 6.326042, 2.145026], [6.701905, 9.421578, 3.006089], [8.034169, 7.444466, 4.328017], [6.002344, 5.706268, 14.010917], [9.025331, 8.899411, 12.745261], [7.391738, 6.799612, 11.835885], [7.39701, 9.963463, 10.757063], [5.73327, 7.867687, 9.710277], [7.380591, 5.774713, 8.694279], [7.373008, 8.942531, 7.5522], [5.773227, 6.799046, 6.688053], [8.8456, 10.046809, 5.406686], [8.492591, 3.097408, 15.080222], [9.92831, 1.084665, 16.340113], [9.985409, 4.179985, 17.225816], [8.338818, 2.148171, 18.32182], [6.642817, 0.00709, 19.337421], [10.022293, 3.171011, 0.963824], [8.462144, 1.001864, 1.881985], [8.457223, 4.257176, 3.031178], [10.002041, 2.086887, 4.14873], [7.660928, 0.47844, 14.017146], [0.757776, 3.691735, 12.767531], [9.053561, 1.570929, 11.857526], [9.046752, 4.747912, 10.756616], [7.376941, 2.630283, 9.742689], [9.008786, 0.512385, 8.713932], [8.979986, 3.717088, 7.595051], [7.35268, 1.598051, 6.738388], [0.654869, 4.692038, 5.412624], [0.251955, 8.299785, 15.075289], [1.671691, 6.302945, 16.366544], [1.713308, 9.401263, 17.227851], [0.070959, 7.359389, 18.342312], [8.332248, 5.254279, 19.362428], [1.7182, 8.35545, 1.019828], [9.970991, 6.337089, 2.096179], [0.100619, 9.393022, 3.036742], [1.48644, 7.350931, 4.293937], [9.268495, 5.725034, 13.997771], [2.424217, 8.892953, 12.744659], [0.790467, 6.787724, 11.84907], [0.773226, 9.95625, 10.768411], [9.024413, 7.852265, 9.707436], [0.741073, 5.733033, 8.704063], [0.731809, 8.921127, 7.604456], [9.072126, 6.769883, 6.665683], [2.176868, 9.966603, 5.404761], [5.268806, 2.633953, 5.161089]]}, "relaxed_by_dft_angstrom": {"symbols": ["Ta", "Ta", "Ta", "Ta", "Ta", "Ta", "Ta", "Ta", "Ta", "Ta", "Ta", "Ta", "Ta", "Ta", "Ta", "Ta", "Ta", "Ta", "Ta", "Ta", "Ta", "Ta", "Ta", "Ta", "Ta", "Ta", "Ta", "Ta", "Ta", "Ta", "Ta", "Ta", "Ta", "Ta", "Ta", "Ta", "Ta", "Ta", "Ta", "Ta", "Ta", "Ta", "Ta", "Ta", "Ta", "Ta", "Ta", "Ta", "Ta", "Ta", "Ta", "Ta", "Ta", "Ta", "Ta", "Ta", "Ta", "Ta", "Ta", "Ta", "Ta", "Ta", "Ta", "Ta", "Ta", "Ta", "Ta", "Ta", "Ta", "Ta", "Ta", "Ta", "Ta", "Ta", "Ta", "Ta", "Ta", "Ta", "Ta", "Ta", "Ta", "Ta", "Ta", "Ta", "Ta", "Ta", "Ta", "Ta", "Ta", "Ta", "Ta", "Ta", "Ta", "Ta", "Ta", "Ta", "Ta", "Ta", "Ta", "Ta", "Ta", "Ta", "Ta", "Ta", "Ta", "Ta", "Ta", "Ta", "Ru"], "cell": [[9.9156, 0.0, 0.0], [0.0, 10.45196, 0.0], [0.0, 0.0, 19.384134]], "positions": [[2.003973, 3.039618, 15.052419], [3.389812, 1.09422, 16.402488], [3.452761, 4.202039, 17.243456], [1.786446, 2.188664, 18.335072], [10.075643, 0.025776, 19.311398], [3.448175, 3.181321, 1.036354], [1.811177, 1.04454, 2.058076], [1.788342, 4.299693, 2.990622], [2.807029, 2.203748, 4.414101], [1.158278, 0.401935, 14.023607], [4.003255, 3.67936, 12.808243], [2.374532, 1.570349, 11.838699], [2.379971, 4.720073, 10.786724], [0.692137, 2.601421, 9.735538], [2.31065, 0.450166, 8.732477], [2.352698, 3.671545, 7.646621], [0.690085, 1.592505, 6.731969], [3.767096, 4.913343, 5.462937], [3.503768, 8.36048, 15.108307], [5.018395, 6.361197, 16.360794], [5.073549, 9.432749, 17.245086], [3.453057, 7.417168, 18.370955], [1.794285, 5.282092, 19.370685], [5.056156, 8.399763, 1.045623], [3.461236, 6.334291, 2.105722], [3.491633, 9.467767, 3.139012], [4.949805, 7.339102, 4.234284], [2.477488, 5.748075, 13.95252], [5.644299, 8.880975, 12.764262], [4.05952, 6.746869, 11.856907], [4.045966, 9.927264, 10.751212], [2.369172, 7.821121, 9.710555], [3.998391, 5.721292, 8.709043], [4.005675, 8.913725, 7.526696], [2.31505, 6.813374, 6.765188], [5.604319, 10.024961, 5.360209], [5.310176, 3.038722, 15.083723], [6.714362, 1.101814, 16.418436], [6.693625, 4.240273, 17.284413], [5.089173, 2.188172, 18.379368], [3.450391, 0.064804, 19.397401], [6.764304, 3.173828, 1.054399], [5.044387, 1.161604, 2.227689], [5.139698, 4.20302, 3.055983], [7.210448, 1.932528, 3.919791], [4.22466, 0.53173, 13.959687], [7.335316, 3.623029, 12.72192], [5.65377, 1.566013, 11.821203], [5.676123, 4.718803, 10.73521], [3.998774, 2.602187, 9.739231], [5.667574, 0.467117, 8.712451], [5.634246, 3.709365, 7.694678], [3.883439, 1.423711, 6.826239], [7.055756, 4.84169, 5.385333], [6.923057, 8.276144, 15.046251], [8.334354, 6.313019, 16.3824], [8.394684, 9.419593, 17.194467], [6.730223, 7.403746, 18.343483], [5.092607, 5.27758, 19.414675], [8.388476, 8.381923, 0.995529], [6.756061, 6.315157, 2.113447], [6.754134, 9.479693, 2.975556], [8.008211, 7.457501, 4.294101], [6.058345, 5.652468, 14.008537], [8.965449, 8.907924, 12.81843], [7.333921, 6.798431, 11.823266], [7.352218, 9.940558, 10.777111], [5.676535, 7.831431, 9.709305], [7.335334, 5.730935, 8.687468], [7.350752, 8.890655, 7.581391], [5.702182, 6.812828, 6.727323], [8.787785, 10.062461, 5.421255], [8.434025, 3.16248, 15.107942], [9.957844, 1.140865, 16.321326], [10.040607, 4.211617, 17.223173], [8.411672, 2.200126, 18.328366], [6.711917, 0.042429, 19.340771], [10.065371, 3.194232, 0.996425], [8.539123, 1.012974, 1.892706], [8.535253, 4.324704, 3.09361], [10.013503, 2.090662, 4.134948], [7.422601, 0.53195, 13.946709], [0.681221, 3.654179, 12.79202], [9.014639, 1.528959, 11.867354], [8.995373, 4.71317, 10.753383], [7.329268, 2.59141, 9.732578], [8.947601, 0.478004, 8.696489], [8.917229, 3.692089, 7.569978], [7.294489, 1.573725, 6.730421], [0.690518, 4.690856, 5.439135], [0.365273, 8.237378, 15.08492], [1.774236, 6.318091, 16.425942], [1.74411, 9.459759, 17.257909], [0.129696, 7.40537, 18.353932], [8.400304, 5.299056, 19.374103], [1.788053, 8.39783, 1.067095], [10.029291, 6.38626, 2.115536], [0.14421, 9.394594, 3.082205], [1.69149, 7.345614, 4.234758], [9.163345, 5.768072, 13.934683], [2.394715, 8.837405, 12.722003], [0.69704, 6.797161, 11.81506], [0.709044, 9.930446, 10.765394], [8.970872, 7.829803, 9.71061], [0.676351, 5.695383, 8.696546], [0.661051, 8.889949, 7.600478], [9.029629, 6.730446, 6.653012], [2.010736, 10.018211, 5.372823], [5.262507, 2.649952, 5.127103]]}}, {"cell": "Σ5(310) tilt boundary with one Ru", "site": "in place of one Ta, 0.1 Å from site 3, 13 neighbours at 2.73–3.38 Å and the next at 3.86", "energy_from_the_grain_eV": 0.21, "k_mesh": [3, 3, 2], "energy_eV": -1069913.6341250387, "stress_GPa": [[4.4802, -0.4042, -0.12], [-0.4042, 2.7592, 0.0169], [-0.12, 0.0169, 0.0946]], "total_site_moment_bohr_magnetons": 0.0, "start_made_by": "relaxation in the learned potential PET-OMat", "start_angstrom": {"symbols": ["Ta", "Ta", "Ta", "Ta", "Ta", "Ta", "Ta", "Ta", "Ta", "Ta", "Ta", "Ta", "Ta", "Ta", "Ta", "Ta", "Ta", "Ta", "Ta", "Ta", "Ta", "Ta", "Ta", "Ta", "Ta", "Ta", "Ta", "Ta", "Ta", "Ta", "Ta", "Ta", "Ta", "Ta", "Ta", "Ta", "Ta", "Ta", "Ta", "Ta", "Ta", "Ta", "Ta", "Ta", "Ta", "Ta", "Ta", "Ta", "Ta", "Ta", "Ta", "Ta", "Ta", "Ta", "Ta", "Ta", "Ta", "Ta", "Ta", "Ta", "Ta", "Ta", "Ta", "Ta", "Ta", "Ru", "Ta", "Ta", "Ta", "Ta", "Ta", "Ta", "Ta", "Ta", "Ta", "Ta", "Ta", "Ta", "Ta", "Ta", "Ta", "Ta", "Ta", "Ta", "Ta", "Ta", "Ta", "Ta", "Ta", "Ta", "Ta", "Ta", "Ta", "Ta", "Ta", "Ta", "Ta", "Ta", "Ta", "Ta", "Ta", "Ta", "Ta", "Ta", "Ta", "Ta", "Ta", "Ta"], "cell": [[9.9156, 0.0, 0.0], [0.0, 10.45196, 0.0], [0.0, 0.0, 19.384134]], "positions": [[1.951851, 3.032099, 15.062151], [3.288898, 1.059515, 16.363223], [3.301401, 4.185016, 17.248906], [1.671382, 2.126874, 18.365258], [9.919441, 0.015597, 19.399359], [3.298602, 3.125731, 1.0339], [1.653697, 1.081074, 2.142718], [1.683519, 4.184763, 3.033658], [3.073715, 2.171535, 4.335439], [0.992956, 0.465267, 13.994634], [4.15323, 3.674497, 12.702133], [2.493268, 1.549936, 11.863156], [2.494202, 4.724505, 10.745242], [0.839495, 2.616057, 9.721816], [2.484957, 0.497832, 8.694988], [2.492795, 3.679245, 7.588043], [0.86961, 1.560691, 6.692643], [3.914467, 4.772632, 5.402926], [3.615853, 8.244117, 15.067933], [4.945961, 6.270101, 16.370831], [4.945258, 9.415021, 17.280913], [3.304414, 7.346104, 18.355314], [1.653528, 5.240731, 19.385383], [4.947923, 8.348014, 1.039209], [3.3022, 6.30581, 2.140675], [3.332737, 9.40977, 3.030752], [4.715763, 7.404145, 4.33471], [2.813988, 5.623152, 14.035763], [5.840944, 8.834194, 12.700224], [4.132709, 6.78568, 11.837339], [4.150367, 9.9533, 10.748441], [2.49526, 7.841629, 9.714813], [4.138124, 5.72873, 8.685029], [4.146433, 8.904272, 7.584638], [2.520747, 6.786679, 6.685721], [5.556132, 10.008186, 5.395196], [5.198768, 3.10494, 15.067729], [6.585377, 1.091428, 16.369208], [6.628147, 4.176126, 17.258343], [4.970111, 2.136199, 18.367761], [3.302982, 0.010997, 19.394441], [6.604551, 3.127007, 1.03861], [4.958534, 1.081234, 2.147553], [4.987736, 4.186642, 3.033469], [6.377999, 2.178134, 4.335385], [4.428575, 0.409224, 14.025795], [7.400166, 3.668741, 12.742977], [5.806696, 1.545047, 11.843061], [5.831633, 4.765184, 10.727859], [4.143956, 2.614204, 9.719569], [5.786792, 0.493614, 8.685807], [5.79669, 3.682205, 7.586206], [4.17346, 1.561656, 6.69433], [7.225655, 4.771177, 5.399691], [6.765043, 8.374207, 15.159605], [8.240326, 6.296466, 16.352077], [8.252707, 9.417331, 17.285883], [6.617637, 7.358506, 18.372436], [4.956988, 5.240238, 19.395349], [8.253862, 8.349252, 1.039152], [6.609446, 6.307258, 2.14367], [6.640159, 9.41068, 3.037379], [8.027793, 7.399826, 4.333363], [6.047942, 5.803999, 13.923088], [9.007701, 8.818712, 12.679972], [7.453854, 6.781563, 11.740277], [7.463706, 9.980725, 10.704039], [5.819747, 7.835346, 9.71441], [7.443848, 5.719416, 8.654218], [7.450362, 8.905853, 7.575717], [5.825006, 6.787995, 6.680167], [8.875306, 10.003632, 5.396164], [8.536499, 3.103714, 15.064987], [9.893655, 1.073132, 16.378281], [9.934903, 4.177209, 17.255768], [8.275703, 2.139377, 18.372972], [6.611826, 0.020917, 19.408583], [9.910283, 3.128059, 1.034541], [8.264756, 1.08209, 2.148521], [8.296916, 4.186463, 3.032988], [9.685672, 2.172837, 4.33496], [7.711137, 0.445444, 14.027649], [0.798365, 3.702137, 12.761148], [9.10236, 1.566257, 11.840794], [9.090712, 4.767725, 10.757033], [7.454601, 2.627467, 9.712351], [9.099926, 0.495466, 8.684623], [9.107257, 3.68144, 7.592273], [7.48027, 1.56197, 6.688595], [0.615765, 4.768238, 5.407165], [0.117588, 8.36, 15.105964], [1.604966, 6.312177, 16.318373], [1.660988, 9.386249, 17.246592], [0.013392, 7.352224, 18.348802], [8.266157, 5.243192, 19.390463], [1.643639, 8.347129, 1.028504], [9.916381, 6.306681, 2.138178], [0.030866, 9.407761, 3.030553], [1.415805, 7.395693, 4.333898], [9.187981, 5.791036, 13.915419], [2.458347, 8.90857, 12.758041], [0.880957, 6.768738, 11.849593], [0.852698, 9.950642, 10.748276], [9.091007, 7.831827, 9.717994], [0.830413, 5.727889, 8.694295], [0.843025, 8.904623, 7.587173], [9.137338, 6.789807, 6.685082], [2.261761, 9.999701, 5.397316]]}, "relaxed_by_dft_angstrom": {"symbols": ["Ta", "Ta", "Ta", "Ta", "Ta", "Ta", "Ta", "Ta", "Ta", "Ta", "Ta", "Ta", "Ta", "Ta", "Ta", "Ta", "Ta", "Ta", "Ta", "Ta", "Ta", "Ta", "Ta", "Ta", "Ta", "Ta", "Ta", "Ta", "Ta", "Ta", "Ta", "Ta", "Ta", "Ta", "Ta", "Ta", "Ta", "Ta", "Ta", "Ta", "Ta", "Ta", "Ta", "Ta", "Ta", "Ta", "Ta", "Ta", "Ta", "Ta", "Ta", "Ta", "Ta", "Ta", "Ta", "Ta", "Ta", "Ta", "Ta", "Ta", "Ta", "Ta", "Ta", "Ta", "Ta", "Ru", "Ta", "Ta", "Ta", "Ta", "Ta", "Ta", "Ta", "Ta", "Ta", "Ta", "Ta", "Ta", "Ta", "Ta", "Ta", "Ta", "Ta", "Ta", "Ta", "Ta", "Ta", "Ta", "Ta", "Ta", "Ta", "Ta", "Ta", "Ta", "Ta", "Ta", "Ta", "Ta", "Ta", "Ta", "Ta", "Ta", "Ta", "Ta", "Ta", "Ta", "Ta", "Ta"], "cell": [[9.9156, 0.0, 0.0], [0.0, 10.45196, 0.0], [0.0, 0.0, 19.384134]], "positions": [[2.01177, 3.039716, 15.059591], [3.305625, 1.056673, 16.382874], [3.284105, 4.204219, 17.27617], [1.69142, 2.131349, 18.379074], [9.933074, 0.017755, 19.402442], [3.296849, 3.122171, 1.04747], [1.67023, 1.078726, 2.145623], [1.726645, 4.162631, 3.096308], [3.210567, 2.084011, 4.285824], [0.83353, 0.557623, 13.918369], [4.169352, 3.65235, 12.671713], [2.458256, 1.567372, 11.859362], [2.469503, 4.734588, 10.748498], [0.824387, 2.641035, 9.712963], [2.461751, 0.507857, 8.714733], [2.456657, 3.705911, 7.570463], [0.869519, 1.556653, 6.693744], [4.033125, 4.71281, 5.427625], [3.738975, 8.210887, 15.072612], [4.982067, 6.219979, 16.398605], [4.965077, 9.420216, 17.304625], [3.307081, 7.343428, 18.342173], [1.668969, 5.239986, 19.38588], [4.967246, 8.335882, 1.055716], [3.288836, 6.307802, 2.154954], [3.339472, 9.40941, 3.037948], [4.726434, 7.398614, 4.338212], [2.927736, 5.606416, 14.026494], [5.840172, 8.821089, 12.71914], [4.090865, 6.824508, 11.819108], [4.126928, 9.946488, 10.775821], [2.475938, 7.84531, 9.729472], [4.115777, 5.733277, 8.671136], [4.135554, 8.889889, 7.603969], [2.53544, 6.772554, 6.640479], [5.439268, 10.060645, 5.388995], [5.126088, 3.157324, 15.089904], [6.568745, 1.103307, 16.338742], [6.670966, 4.152201, 17.246854], [4.993628, 2.13476, 18.35817], [3.321261, 0.00034, 19.391571], [6.627179, 3.118804, 1.023782], [5.001492, 1.043497, 2.124657], [4.989831, 4.196968, 2.997969], [6.311469, 2.193269, 4.327], [4.377263, 0.41191, 13.996602], [7.363786, 3.667142, 12.766414], [5.799029, 1.529193, 11.837838], [5.823876, 4.775753, 10.726901], [4.127583, 2.622973, 9.722236], [5.783694, 0.497411, 8.682912], [5.817535, 3.668106, 7.608608], [4.138853, 1.595354, 6.729299], [7.240157, 4.737098, 5.412221], [6.780714, 8.371453, 15.188316], [8.265383, 6.285335, 16.385947], [8.236612, 9.442859, 17.313812], [6.635129, 7.35522, 18.381433], [4.969709, 5.239566, 19.3996], [8.25631, 8.337147, 1.047815], [6.629322, 6.302078, 2.137173], [6.676743, 9.3865, 3.096637], [8.15721, 7.315594, 4.281964], [5.976645, 5.833394, 13.890509], [9.007817, 8.805548, 12.662196], [7.4157, 6.807579, 11.711846], [7.441673, 9.988824, 10.702441], [5.800502, 7.848417, 9.703783], [7.427325, 5.723889, 8.655431], [7.41397, 8.927192, 7.557625], [5.829774, 6.776302, 6.684652], [8.975772, 9.947059, 5.418766], [8.623672, 3.037378, 15.036286], [9.943181, 1.049287, 16.400039], [9.971768, 4.179339, 17.242713], [8.291173, 2.136499, 18.360447], [6.62807, 0.015623, 19.411635], [9.938518, 3.121215, 1.051173], [8.256695, 1.081309, 2.161529], [8.301309, 4.188915, 3.029274], [9.677253, 2.179897, 4.340638], [7.743273, 0.422618, 14.004321], [0.758335, 3.721586, 12.792739], [9.067361, 1.603973, 11.809276], [9.08056, 4.782855, 10.772647], [7.444138, 2.63193, 9.711177], [9.081302, 0.502786, 8.671686], [9.098822, 3.672766, 7.593893], [7.4926, 1.544556, 6.649197], [0.47728, 4.837205, 5.382501], [-0.01102, 8.430665, 15.153224], [1.601741, 6.322034, 16.249572], [1.688566, 9.37191, 17.224746], [0.048476, 7.356576, 18.326209], [8.293605, 5.230652, 19.376285], [1.66271, 8.343017, 1.017079], [9.961667, 6.267625, 2.112593], [0.027093, 9.420219, 2.996196], [1.336525, 7.428963, 4.33019], [9.053963, 5.847205, 13.880303], [2.403857, 8.90891, 12.831231], [0.872629, 6.767098, 11.882957], [0.846278, 9.958791, 10.768795], [9.073686, 7.84248, 9.719795], [0.832085, 5.736986, 8.692435], [0.863675, 8.891644, 7.619843], [9.109525, 6.827218, 6.718232], [2.281686, 9.970218, 5.424918]]}}, {"cell": "clean Σ5(210) tilt boundary", "k_mesh": [3, 5, 2], "energy_eV": -835308.8032134116, "stress_GPa": [[0.7953, 0.0157, -0.1755], [0.0157, 1.0416, 0.3076], [-0.1755, 0.3076, 0.9779]], "total_site_moment_bohr_magnetons": 0.0, "start_made_by": "relaxation in the learned potential PET-OMat", "start_angstrom": {"symbols": ["Ta", "Ta", "Ta", "Ta", "Ta", "Ta", "Ta", "Ta", "Ta", "Ta", "Ta", "Ta", "Ta", "Ta", "Ta", "Ta", "Ta", "Ta", "Ta", "Ta", "Ta", "Ta", "Ta", "Ta", "Ta", "Ta", "Ta", "Ta", "Ta", "Ta", "Ta", "Ta", "Ta", "Ta", "Ta", "Ta", "Ta", "Ta", "Ta", "Ta", "Ta", "Ta", "Ta", "Ta", "Ta", "Ta", "Ta", "Ta", "Ta", "Ta", "Ta", "Ta", "Ta", "Ta", "Ta", "Ta", "Ta", "Ta", "Ta", "Ta", "Ta", "Ta", "Ta", "Ta", "Ta", "Ta", "Ta", "Ta", "Ta", "Ta", "Ta", "Ta", "Ta", "Ta", "Ta", "Ta", "Ta", "Ta", "Ta", "Ta", "Ta", "Ta", "Ta", "Ta"], "cell": [[9.9156, 0.0, 0.0], [0.0, 7.390652, -0.0], [-0.110173, -1.354953, 21.16825]], "positions": [[2.331821, 5.720113, 16.46456], [0.707757, 3.437848, 17.27122], [2.367544, 1.198331, 17.72173], [0.707716, -0.966713, 18.577754], [2.358245, 4.180233, 19.387665], [0.709623, 1.94522, 20.054784], [2.362654, -0.242961, 20.779695], [0.817582, 6.259807, 0.418793], [2.470614, 4.071626, 1.143704], [0.821991, 1.836613, 1.810823], [2.47252, 6.983559, 2.620734], [0.812692, 4.818515, 3.476759], [2.47248, 2.578999, 3.927269], [0.848415, 0.296733, 4.733928], [2.388651, 2.924441, 15.149951], [0.732901, 0.554519, 15.19056], [2.448808, 5.698879, 13.828199], [0.764346, 3.420771, 13.027837], [2.407358, 1.151519, 12.613244], [0.765947, 6.351472, 11.695096], [2.420421, 4.150055, 10.894097], [0.759815, 1.866792, 10.304392], [2.41429, -0.334626, 9.503392], [0.772878, 4.865328, 8.585244], [2.41589, 2.596075, 8.170651], [0.731429, 0.317967, 7.370289], [2.447335, 5.462327, 6.007928], [0.791585, 3.092405, 6.048538], [5.637021, 5.720113, 16.46456], [4.012957, 3.437848, 17.27122], [5.672744, 1.198331, 17.72173], [4.012916, -0.966713, 18.577754], [5.663445, 4.180233, 19.387665], [4.014823, 1.94522, 20.054784], [5.667854, -0.242961, 20.779695], [4.122782, 6.259807, 0.418793], [5.775814, 4.071626, 1.143704], [4.127191, 1.836613, 1.810823], [5.77772, 6.983559, 2.620734], [4.117892, 4.818515, 3.476759], [5.77768, 2.578999, 3.927269], [4.153615, 0.296733, 4.733928], [5.693851, 2.924441, 15.149951], [4.038101, 0.554519, 15.19056], [5.754008, 5.698879, 13.828199], [4.069546, 3.420771, 13.027837], [5.712558, 1.151519, 12.613244], [4.071147, 6.351472, 11.695096], [5.725621, 4.150055, 10.894097], [4.065015, 1.866792, 10.304392], [5.71949, -0.334626, 9.503392], [4.078078, 4.865328, 8.585244], [5.72109, 2.596075, 8.170651], [4.036629, 0.317967, 7.370289], [5.752535, 5.462327, 6.007928], [4.096785, 3.092405, 6.048538], [8.942221, 5.720113, 16.46456], [7.318157, 3.437848, 17.27122], [8.977944, 1.198331, 17.72173], [7.318116, -0.966713, 18.577754], [8.968645, 4.180233, 19.387665], [7.320023, 1.94522, 20.054784], [8.973054, -0.242961, 20.779695], [7.427982, 6.259807, 0.418793], [9.081014, 4.071626, 1.143704], [7.432391, 1.836613, 1.810823], [9.08292, 6.983559, 2.620734], [7.423092, 4.818515, 3.476759], [9.08288, 2.578999, 3.927269], [7.458815, 0.296733, 4.733928], [8.999051, 2.924441, 15.149951], [7.343301, 0.554519, 15.19056], [9.059208, 5.698879, 13.828199], [7.374746, 3.420771, 13.027837], [9.017758, 1.151519, 12.613244], [7.376347, 6.351472, 11.695096], [9.030821, 4.150055, 10.894097], [7.370215, 1.866792, 10.304392], [9.02469, -0.334626, 9.503392], [7.383278, 4.865328, 8.585244], [9.02629, 2.596075, 8.170651], [7.341829, 0.317967, 7.370289], [9.057735, 5.462327, 6.007928], [7.401985, 3.092405, 6.048538]]}, "relaxed_by_dft_angstrom": {"symbols": ["Ta", "Ta", "Ta", "Ta", "Ta", "Ta", "Ta", "Ta", "Ta", "Ta", "Ta", "Ta", "Ta", "Ta", "Ta", "Ta", "Ta", "Ta", "Ta", "Ta", "Ta", "Ta", "Ta", "Ta", "Ta", "Ta", "Ta", "Ta", "Ta", "Ta", "Ta", "Ta", "Ta", "Ta", "Ta", "Ta", "Ta", "Ta", "Ta", "Ta", "Ta", "Ta", "Ta", "Ta", "Ta", "Ta", "Ta", "Ta", "Ta", "Ta", "Ta", "Ta", "Ta", "Ta", "Ta", "Ta", "Ta", "Ta", "Ta", "Ta", "Ta", "Ta", "Ta", "Ta", "Ta", "Ta", "Ta", "Ta", "Ta", "Ta", "Ta", "Ta", "Ta", "Ta", "Ta", "Ta", "Ta", "Ta", "Ta", "Ta", "Ta", "Ta", "Ta", "Ta"], "cell": [[9.9156, 0.0, 0.0], [0.0, 7.390652, 0.0], [-0.110173, -1.354953, 21.16825]], "positions": [[2.364726, 5.75536, 16.463257], [0.719216, 3.47511, 17.212908], [2.372584, 1.212873, 17.732911], [0.716067, -0.950375, 18.573926], [2.365039, 4.183487, 19.363281], [0.711628, 1.952813, 20.061091], [2.363083, -0.239271, 20.784407], [0.817154, 6.256117, 0.414081], [2.468608, 4.064034, 1.137398], [0.815198, 1.833359, 1.835207], [2.464169, 6.967221, 2.624562], [0.807653, 4.803973, 3.465577], [2.461021, 2.541736, 3.985581], [0.815511, 0.261486, 4.735232], [2.391079, 2.833322, 15.153283], [0.73687, 0.506057, 15.173899], [2.424393, 5.732761, 13.83112], [0.758031, 3.450797, 13.090516], [2.407962, 1.176406, 12.5863], [0.762352, 6.370511, 11.702015], [2.417459, 4.134384, 10.928939], [0.762777, 1.882463, 10.269549], [2.417885, -0.353665, 9.496474], [0.772275, 4.84044, 8.612188], [2.422205, 2.56605, 8.107973], [0.755844, 0.284086, 7.367368], [2.443366, 5.51079, 6.024589], [0.789157, 3.183525, 6.045205], [5.669926, 5.75536, 16.463257], [4.024416, 3.47511, 17.212908], [5.677784, 1.212873, 17.732911], [4.021267, -0.950375, 18.573926], [5.670239, 4.183487, 19.363281], [4.016828, 1.952813, 20.061091], [5.668283, -0.239271, 20.784407], [4.122354, 6.256117, 0.414081], [5.773808, 4.064034, 1.137398], [4.120398, 1.833359, 1.835207], [5.769369, 6.967221, 2.624562], [4.112853, 4.803973, 3.465577], [5.766221, 2.541736, 3.985581], [4.120711, 0.261486, 4.735232], [5.696279, 2.833322, 15.153283], [4.04207, 0.506057, 15.173899], [5.729593, 5.732761, 13.83112], [4.063231, 3.450797, 13.090516], [5.713162, 1.176406, 12.5863], [4.067552, 6.370511, 11.702015], [5.722659, 4.134384, 10.928939], [4.067977, 1.882463, 10.269549], [5.723085, -0.353665, 9.496474], [4.077475, 4.84044, 8.612188], [5.727405, 2.56605, 8.107973], [4.061044, 0.284086, 7.367368], [5.748566, 5.51079, 6.024589], [4.094357, 3.183525, 6.045205], [8.975126, 5.75536, 16.463257], [7.329616, 3.47511, 17.212908], [8.982984, 1.212873, 17.732911], [7.326467, -0.950375, 18.573926], [8.975439, 4.183487, 19.363281], [7.322028, 1.952813, 20.061091], [8.973483, -0.239271, 20.784407], [7.427554, 6.256117, 0.414081], [9.079008, 4.064034, 1.137398], [7.425598, 1.833359, 1.835207], [9.074569, 6.967221, 2.624562], [7.418053, 4.803973, 3.465577], [9.071421, 2.541736, 3.985581], [7.425911, 0.261486, 4.735232], [9.001479, 2.833322, 15.153283], [7.34727, 0.506057, 15.173899], [9.034793, 5.732761, 13.83112], [7.368431, 3.450797, 13.090516], [9.018362, 1.176406, 12.5863], [7.372752, 6.370511, 11.702015], [9.027859, 4.134384, 10.928939], [7.373177, 1.882463, 10.269549], [9.028285, -0.353665, 9.496474], [7.382675, 4.84044, 8.612188], [9.032605, 2.56605, 8.107973], [7.366244, 0.284086, 7.367368], [9.053766, 5.51079, 6.024589], [7.399557, 3.183525, 6.045205]]}}, {"cell": "Σ5(210) tilt boundary with one Ru", "site": "in place of one Ta, 0.1 Å from site 4, 12 neighbours at 2.61–3.30 Å and the next at 3.78", "energy_from_the_grain_eV": -0.154, "k_mesh": [3, 5, 2], "energy_eV": -831256.6436355602, "stress_GPa": [[1.7895, 0.0058, -0.1911], [0.0058, 1.5716, 0.338], [-0.1911, 0.338, 1.3942]], "total_site_moment_bohr_magnetons": 0.0, "start_made_by": "relaxation in the learned potential PET-OMat", "start_angstrom": {"symbols": ["Ta", "Ru", "Ta", "Ta", "Ta", "Ta", "Ta", "Ta", "Ta", "Ta", "Ta", "Ta", "Ta", "Ta", "Ta", "Ta", "Ta", "Ta", "Ta", "Ta", "Ta", "Ta", "Ta", "Ta", "Ta", "Ta", "Ta", "Ta", "Ta", "Ta", "Ta", "Ta", "Ta", "Ta", "Ta", "Ta", "Ta", "Ta", "Ta", "Ta", "Ta", "Ta", "Ta", "Ta", "Ta", "Ta", "Ta", "Ta", "Ta", "Ta", "Ta", "Ta", "Ta", "Ta", "Ta", "Ta", "Ta", "Ta", "Ta", "Ta", "Ta", "Ta", "Ta", "Ta", "Ta", "Ta", "Ta", "Ta", "Ta", "Ta", "Ta", "Ta", "Ta", "Ta", "Ta", "Ta", "Ta", "Ta", "Ta", "Ta", "Ta", "Ta", "Ta", "Ta"], "cell": [[9.9156, 0.0, 0.0], [0.0, 7.390652, 0.0], [-0.110173, -1.354953, 21.16825]], "positions": [[2.296093, 5.73087, 16.489465], [0.725367, 3.478637, 17.261355], [2.344542, 1.248195, 17.751269], [0.718941, -0.92803, 18.601705], [2.343498, 4.172499, 19.336154], [0.713091, 1.941701, 20.109724], [2.374189, -0.249291, 20.777161], [0.81766, 6.247834, 0.403541], [2.475222, 4.067407, 1.132361], [0.815466, 1.8243, 1.839222], [2.465845, 6.96407, 2.621347], [0.809056, 4.799296, 3.464266], [2.462338, 2.536408, 3.98701], [0.812429, 0.259478, 4.731312], [2.280887, 2.889991, 15.211868], [0.742454, 0.477772, 15.087788], [2.450139, 5.73155, 13.859296], [0.761362, 3.455229, 13.073913], [2.419148, 1.176371, 12.596396], [0.765972, 6.38068, 11.725315], [2.43013, 4.135587, 10.936403], [0.765616, 1.880501, 10.281099], [2.418955, -0.354828, 9.505971], [0.774729, 4.840063, 8.617843], [2.426754, 2.564673, 8.115751], [0.763008, 0.283848, 7.370143], [2.445608, 5.508089, 6.028364], [0.792163, 3.182824, 6.050711], [5.675368, 5.768897, 16.449372], [4.016112, 3.489669, 17.196249], [5.679441, 1.2306, 17.736324], [4.01841, -0.940002, 18.553638], [5.672424, 4.186019, 19.347779], [4.011705, 1.959321, 20.051696], [5.669626, -0.23992, 20.772448], [4.125478, 6.256469, 0.39806], [5.775416, 4.063643, 1.130255], [4.121173, 1.830376, 1.831766], [5.769135, 6.967237, 2.616714], [4.11407, 4.80126, 3.462823], [5.766737, 2.539333, 3.98478], [4.119755, 0.25803, 4.734138], [5.698067, 2.807823, 15.157484], [4.015495, 0.516227, 15.235877], [5.735496, 5.730514, 13.83086], [4.049237, 3.442723, 13.126966], [5.715169, 1.177607, 12.611524], [4.071258, 6.365681, 11.709616], [5.725257, 4.124194, 10.953184], [4.074088, 1.881042, 10.283612], [5.726299, -0.355565, 9.502584], [4.081509, 4.837518, 8.625314], [5.731678, 2.564402, 8.116204], [4.068555, 0.282899, 7.371624], [5.75064, 5.505477, 6.036104], [4.096657, 3.180219, 6.051104], [9.049293, 5.738495, 16.486306], [7.344636, 3.488175, 17.19592], [9.014363, 1.248031, 17.75139], [7.332629, -0.939392, 18.553232], [9.003619, 4.172552, 19.334562], [7.331783, 1.959867, 20.05207], [8.964224, -0.249775, 20.777272], [7.426922, 6.255992, 0.398506], [9.075403, 4.066882, 1.132539], [7.425298, 1.829977, 1.832128], [9.07295, 6.963653, 2.622276], [7.419581, 4.800912, 3.462508], [9.071692, 2.536068, 3.987556], [7.41943, 0.257857, 4.734285], [9.120161, 2.896304, 15.216963], [7.378496, 0.518171, 15.240418], [9.012347, 5.731754, 13.851652], [7.385071, 3.440156, 13.128425], [9.011648, 1.177554, 12.596028], [7.373598, 6.366002, 11.707706], [9.019122, 4.135363, 10.936309], [7.373389, 1.880996, 10.283045], [9.034736, -0.354485, 9.505734], [7.383334, 4.837871, 8.624247], [9.036997, 2.564862, 8.115645], [7.37564, 0.283072, 7.371939], [9.056271, 5.508526, 6.023635], [7.401869, 3.180347, 6.051224]]}, "relaxed_by_dft_angstrom": {"symbols": ["Ta", "Ru", "Ta", "Ta", "Ta", "Ta", "Ta", "Ta", "Ta", "Ta", "Ta", "Ta", "Ta", "Ta", "Ta", "Ta", "Ta", "Ta", "Ta", "Ta", "Ta", "Ta", "Ta", "Ta", "Ta", "Ta", "Ta", "Ta", "Ta", "Ta", "Ta", "Ta", "Ta", "Ta", "Ta", "Ta", "Ta", "Ta", "Ta", "Ta", "Ta", "Ta", "Ta", "Ta", "Ta", "Ta", "Ta", "Ta", "Ta", "Ta", "Ta", "Ta", "Ta", "Ta", "Ta", "Ta", "Ta", "Ta", "Ta", "Ta", "Ta", "Ta", "Ta", "Ta", "Ta", "Ta", "Ta", "Ta", "Ta", "Ta", "Ta", "Ta", "Ta", "Ta", "Ta", "Ta", "Ta", "Ta", "Ta", "Ta", "Ta", "Ta", "Ta", "Ta"], "cell": [[9.9156, 0.0, 0.0], [0.0, 7.390652, 0.0], [-0.110173, -1.354953, 21.16825]], "positions": [[2.260533, 5.683398, 16.478098], [0.7208, 3.451858, 17.363992], [2.353345, 1.220697, 17.771163], [0.717898, -0.957035, 18.606038], [2.353514, 4.166801, 19.358921], [0.7137, 1.932607, 20.121396], [2.375758, -0.257869, 20.771301], [0.818468, 6.247708, 0.420777], [2.476874, 4.060845, 1.137217], [0.816424, 1.825022, 1.83833], [2.467931, 6.96864, 2.620626], [0.80893, 4.805563, 3.465247], [2.460117, 2.541604, 3.990715], [0.815304, 0.268482, 4.726952], [2.228933, 2.910639, 15.265859], [0.741378, 0.501031, 14.999569], [2.431092, 5.752607, 13.835015], [0.761128, 3.453531, 13.050071], [2.424392, 1.19239, 12.576753], [0.766073, 6.390334, 11.695444], [2.440765, 4.145443, 10.94008], [0.768017, 1.893728, 10.271332], [2.426669, -0.34832, 9.488823], [0.775145, 4.851226, 8.625633], [2.430661, 2.584217, 8.115349], [0.767367, 0.306234, 7.363294], [2.443838, 5.52153, 6.06057], [0.79251, 3.198105, 6.052219], [5.673337, 5.723568, 16.424274], [4.018215, 3.46199, 17.208012], [5.677769, 1.195318, 17.736368], [4.012573, -0.964887, 18.539669], [5.670929, 4.176806, 19.3392], [4.016524, 1.946194, 20.042903], [5.669951, -0.248434, 20.761323], [4.12657, 6.249613, 0.399811], [5.775612, 4.055861, 1.131001], [4.123178, 1.82907, 1.828581], [5.770958, 6.963376, 2.611561], [4.113462, 4.800114, 3.464021], [5.76608, 2.54044, 3.986176], [4.118763, 0.260421, 4.729124], [5.698274, 2.787069, 15.154585], [3.997616, 0.514073, 15.227877], [5.724373, 5.724258, 13.818068], [4.038407, 3.456252, 13.139592], [5.717716, 1.197189, 12.616397], [4.071804, 6.374224, 11.699213], [5.726529, 4.130745, 10.967851], [4.075909, 1.890136, 10.28191], [5.72822, -0.343336, 9.498178], [4.084584, 4.845787, 8.629011], [5.733378, 2.583394, 8.117647], [4.080112, 0.300719, 7.36345], [5.750051, 5.516543, 6.040171], [4.097725, 3.192279, 6.047374], [9.065782, 5.684284, 16.474065], [7.338555, 3.458717, 17.209004], [9.006358, 1.220395, 17.771478], [7.337122, -0.96439, 18.540396], [8.991033, 4.166476, 19.357987], [7.325717, 1.945967, 20.043478], [8.964718, -0.257975, 20.772613], [7.427188, 6.248912, 0.399204], [9.07437, 4.060176, 1.136957], [7.425942, 1.828872, 1.828953], [9.073464, 6.967458, 2.620661], [7.419811, 4.799083, 3.462968], [9.07283, 2.541071, 3.992041], [7.424876, 0.260297, 4.729205], [9.168235, 2.912679, 15.270962], [7.397985, 0.514306, 15.229966], [9.026152, 5.75604, 13.829382], [7.397054, 3.457954, 13.143157], [9.008168, 1.194766, 12.574662], [7.373634, 6.375174, 11.698369], [9.009458, 4.146223, 10.940105], [7.375179, 1.890661, 10.281925], [9.030607, -0.346726, 9.489799], [7.38287, 4.846834, 8.628143], [9.035941, 2.585245, 8.114991], [7.373601, 0.300138, 7.363625], [9.055723, 5.519473, 6.05306], [7.400862, 3.191297, 6.04708]]}}, {"cell": "Σ5(210) tilt boundary with one Ru", "site": "in place of one Ta, 0.0 Å from site 2, 12 neighbours at 2.63–3.31 Å and the next at 4.39", "energy_from_the_grain_eV": -0.093, "k_mesh": [3, 5, 2], "energy_eV": -831256.5755392343, "stress_GPa": [[1.4977, 0.002, -0.2099], [0.002, 1.5002, 0.2855], [-0.2099, 0.2855, 1.7142]], "total_site_moment_bohr_magnetons": 0.0, "start_made_by": "relaxation in the learned potential PET-OMat", "start_angstrom": {"symbols": ["Ta", "Ta", "Ta", "Ta", "Ta", "Ta", "Ta", "Ta", "Ta", "Ta", "Ta", "Ta", "Ta", "Ta", "Ta", "Ta", "Ta", "Ta", "Ta", "Ta", "Ta", "Ta", "Ta", "Ta", "Ta", "Ta", "Ta", "Ru", "Ta", "Ta", "Ta", "Ta", "Ta", "Ta", "Ta", "Ta", "Ta", "Ta", "Ta", "Ta", "Ta", "Ta", "Ta", "Ta", "Ta", "Ta", "Ta", "Ta", "Ta", "Ta", "Ta", "Ta", "Ta", "Ta", "Ta", "Ta", "Ta", "Ta", "Ta", "Ta", "Ta", "Ta", "Ta", "Ta", "Ta", "Ta", "Ta", "Ta", "Ta", "Ta", "Ta", "Ta", "Ta", "Ta", "Ta", "Ta", "Ta", "Ta", "Ta", "Ta", "Ta", "Ta", "Ta", "Ta"], "cell": [[9.9156, 0.0, 0.0], [0.0, 7.390652, 0.0], [-0.110173, -1.354953, 21.16825]], "positions": [[2.353205, 5.766214, 16.46755], [0.716145, 3.481121, 17.220129], [2.370624, 1.217759, 17.741147], [0.711729, -0.947173, 18.589935], [2.360611, 4.188082, 19.374306], [0.708116, 1.956301, 20.07694], [2.360116, -0.235058, 20.8017], [0.812123, 6.257476, 0.425359], [2.468954, 4.05616, 1.157671], [0.809669, 1.84515, 1.874482], [2.460256, 6.978222, 2.632619], [0.803562, 4.816386, 3.435331], [2.402647, 2.533805, 4.085069], [0.807861, 0.212265, 4.739153], [2.394606, 2.850734, 15.156939], [0.741199, 0.522697, 15.165507], [2.444674, 5.745728, 13.831854], [0.768684, 3.456117, 13.085729], [2.417497, 1.185846, 12.578181], [0.773449, 6.37669, 11.69518], [2.432128, 4.126487, 10.923295], [0.773868, 1.898369, 10.237114], [2.427959, -0.343247, 9.486479], [0.780752, 4.857725, 8.654663], [2.382576, 2.565281, 8.017624], [0.772517, 0.246885, 7.359632], [2.402953, 5.437876, 6.056478], [0.791467, 3.273646, 6.051099], [5.659, 5.763916, 16.465635], [4.021119, 3.480811, 17.221064], [5.676511, 1.217671, 17.740799], [4.018464, -0.946733, 18.58627], [5.665605, 4.184655, 19.377545], [4.012598, 1.952829, 20.077207], [5.663756, -0.236868, 20.802805], [4.118276, 6.259082, 0.428985], [5.769234, 4.062212, 1.156381], [4.104792, 1.837389, 1.866506], [5.764177, 6.961789, 2.639904], [4.086274, 4.786232, 3.483018], [5.762613, 2.532065, 3.994587], [4.101805, 0.251871, 4.742581], [5.699724, 2.846994, 15.159073], [4.045968, 0.51961, 15.172925], [5.749797, 5.742024, 13.828953], [4.073963, 3.453805, 13.087628], [5.720952, 1.182934, 12.581212], [4.077701, 6.375833, 11.694104], [5.733937, 4.133141, 10.92587], [4.067375, 1.887938, 10.248695], [5.734147, -0.35547, 9.490587], [4.06358, 4.822359, 8.614799], [5.738127, 2.563557, 8.109289], [4.071663, 0.277194, 7.369432], [5.7519, 5.51072, 6.036975], [4.122109, 3.174557, 6.050912], [8.964751, 5.765687, 16.467639], [7.326942, 3.480575, 17.220727], [8.982331, 1.217284, 17.740644], [7.320574, -0.947224, 18.586651], [8.970111, 4.187786, 19.374165], [7.318909, 1.952496, 20.077309], [8.967749, -0.235457, 20.801959], [7.422411, 6.258411, 0.429136], [9.070034, 4.055021, 1.157423], [7.430416, 1.836438, 1.866945], [9.068558, 6.976899, 2.633962], [7.438151, 4.784493, 3.48043], [9.119019, 2.530072, 4.08763], [7.424548, 0.246891, 4.742727], [9.005426, 2.850081, 15.156885], [7.351318, 0.519301, 15.169985], [9.055732, 5.745143, 13.832124], [7.378983, 3.453347, 13.087361], [9.025405, 1.185878, 12.578194], [7.384082, 6.376852, 11.695237], [9.034273, 4.128053, 10.922956], [7.395628, 1.889189, 10.249814], [9.039405, -0.341545, 9.48816], [7.413956, 4.825721, 8.61247], [9.095961, 2.567355, 8.02085], [7.391483, 0.282207, 7.369822], [9.100072, 5.437957, 6.041276], [7.378055, 3.174629, 6.051002]]}, "relaxed_by_dft_angstrom": {"symbols": ["Ta", "Ta", "Ta", "Ta", "Ta", "Ta", "Ta", "Ta", "Ta", "Ta", "Ta", "Ta", "Ta", "Ta", "Ta", "Ta", "Ta", "Ta", "Ta", "Ta", "Ta", "Ta", "Ta", "Ta", "Ta", "Ta", "Ta", "Ru", "Ta", "Ta", "Ta", "Ta", "Ta", "Ta", "Ta", "Ta", "Ta", "Ta", "Ta", "Ta", "Ta", "Ta", "Ta", "Ta", "Ta", "Ta", "Ta", "Ta", "Ta", "Ta", "Ta", "Ta", "Ta", "Ta", "Ta", "Ta", "Ta", "Ta", "Ta", "Ta", "Ta", "Ta", "Ta", "Ta", "Ta", "Ta", "Ta", "Ta", "Ta", "Ta", "Ta", "Ta", "Ta", "Ta", "Ta", "Ta", "Ta", "Ta", "Ta", "Ta", "Ta", "Ta", "Ta", "Ta"], "cell": [[9.9156, 0.0, 0.0], [0.0, 7.390652, 0.0], [-0.110173, -1.354953, 21.16825]], "positions": [[2.359696, 5.752016, 16.468483], [0.722265, 3.469284, 17.2164], [2.373934, 1.211104, 17.742131], [0.71733, -0.957371, 18.591285], [2.367135, 4.184822, 19.37095], [0.711957, 1.956592, 20.07568], [2.36694, -0.233682, 20.801122], [0.816616, 6.263956, 0.428212], [2.468258, 4.059177, 1.160247], [0.813678, 1.843529, 1.873729], [2.464348, 6.984056, 2.633232], [0.807974, 4.817697, 3.406791], [2.41036, 2.552052, 4.061913], [0.814622, 0.223739, 4.740858], [2.394739, 2.834419, 15.152385], [0.741617, 0.505679, 15.135346], [2.433737, 5.735835, 13.831477], [0.761031, 3.451059, 13.085039], [2.416068, 1.181083, 12.573326], [0.766076, 6.380667, 11.701393], [2.421339, 4.126685, 10.920763], [0.769919, 1.89216, 10.234804], [2.422417, -0.345344, 9.493598], [0.775432, 4.851165, 8.680619], [2.383906, 2.574823, 8.037812], [0.768072, 0.250624, 7.362162], [2.381584, 5.428214, 6.059037], [0.791762, 3.21888, 6.047576], [5.671297, 5.757871, 16.477411], [4.026699, 3.473935, 17.219213], [5.679862, 1.214558, 17.745289], [4.0218, -0.950372, 18.586304], [5.671429, 4.183026, 19.378514], [4.015389, 1.955528, 20.07842], [5.668778, -0.233241, 20.803551], [4.122877, 6.260933, 0.437528], [5.773031, 4.064817, 1.163679], [4.117474, 1.833806, 1.866772], [5.76832, 6.976447, 2.645921], [4.09101, 4.804162, 3.481886], [5.764213, 2.54941, 4.001751], [4.105451, 0.288588, 4.75108], [5.699478, 2.828708, 15.157035], [4.045918, 0.508796, 15.173451], [5.728259, 5.725384, 13.837959], [4.066608, 3.442566, 13.084833], [5.717401, 1.176732, 12.575771], [4.073948, 6.36863, 11.693304], [5.72697, 4.12862, 10.921385], [4.073512, 1.881934, 10.24244], [5.729814, -0.353939, 9.491885], [4.059644, 4.830277, 8.611405], [5.734541, 2.572059, 8.099719], [4.072323, 0.300396, 7.371811], [5.749689, 5.52812, 6.040854], [4.099698, 3.203138, 6.048622], [8.984276, 5.75186, 16.468935], [7.332992, 3.474087, 17.218682], [8.986134, 1.211128, 17.742099], [7.328226, -0.950153, 18.586039], [8.97499, 4.184595, 19.370684], [7.324467, 1.955246, 20.078486], [8.969738, -0.233944, 20.800848], [7.42703, 6.260787, 0.437891], [9.077948, 4.058524, 1.160414], [7.426283, 1.833303, 1.867175], [9.07295, 6.982978, 2.635852], [7.437816, 4.803128, 3.480201], [9.118324, 2.551752, 4.064248], [7.431129, 0.287074, 4.751026], [9.004114, 2.833399, 15.152288], [7.35083, 0.508054, 15.174861], [9.021557, 5.734195, 13.831961], [7.370317, 3.441776, 13.084554], [9.020304, 1.180923, 12.572883], [7.373823, 6.368529, 11.693733], [9.031957, 4.127124, 10.920883], [7.38102, 1.882397, 10.243029], [9.036204, -0.344289, 9.495881], [7.409955, 4.831326, 8.608929], [9.085561, 2.574869, 8.039312], [7.387011, 0.30109, 7.371646], [9.117834, 5.427087, 6.042887], [7.398365, 3.20255, 6.048803]]}}, {"cell": "Σ5(210) tilt boundary with one Ru", "site": "in place of one Ta, 0.2 Å from site 3, with like sites only 2.63 Å apart, 12 neighbours at 2.53–3.33 Å and the next at 4.32", "energy_from_the_grain_eV": -0.037, "k_mesh": [3, 5, 2], "energy_eV": -831256.5190676596, "stress_GPa": [[1.4796, -0.0014, -0.2216], [-0.0014, 1.5389, 0.1213], [-0.2216, 0.1213, 1.7308]], "total_site_moment_bohr_magnetons": 0.0, "start_made_by": "relaxation in the learned potential PET-OMat", "start_angstrom": {"symbols": ["Ta", "Ta", "Ta", "Ta", "Ta", "Ta", "Ta", "Ta", "Ta", "Ta", "Ta", "Ta", "Ta", "Ta", "Ta", "Ta", "Ta", "Ta", "Ta", "Ta", "Ta", "Ta", "Ta", "Ta", "Ta", "Ta", "Ta", "Ta", "Ta", "Ta", "Ta", "Ta", "Ta", "Ta", "Ta", "Ta", "Ta", "Ta", "Ta", "Ta", "Ta", "Ta", "Ta", "Ta", "Ta", "Ta", "Ta", "Ta", "Ta", "Ta", "Ta", "Ta", "Ta", "Ta", "Ta", "Ta", "Ta", "Ta", "Ta", "Ta", "Ta", "Ta", "Ta", "Ta", "Ta", "Ta", "Ta", "Ta", "Ta", "Ru", "Ta", "Ta", "Ta", "Ta", "Ta", "Ta", "Ta", "Ta", "Ta", "Ta", "Ta", "Ta", "Ta", "Ta"], "cell": [[9.9156, 0.0, 0.0], [0.0, 7.390652, 0.0], [-0.110173, -1.354953, 21.16825]], "positions": [[2.341731, 5.757339, 16.471011], [0.713301, 3.46593, 17.224896], [2.368458, 1.199392, 17.745527], [0.705641, -0.972492, 18.600082], [2.354047, 4.157917, 19.383414], [0.70233, 1.927749, 20.084222], [2.351906, -0.264033, 20.812751], [0.803486, 6.228498, 0.4427], [2.456979, 4.03297, 1.166877], [0.793334, 1.800375, 1.874885], [2.448177, 6.921019, 2.656932], [0.778406, 4.757182, 3.486399], [2.444544, 2.50021, 4.024033], [0.788406, 0.223174, 4.761958], [2.39854, 2.849695, 15.161185], [0.741728, 0.522199, 15.163334], [2.455281, 5.751858, 13.833768], [0.776095, 3.473022, 13.091299], [2.425057, 1.196242, 12.589636], [0.777451, 6.395574, 11.696716], [2.438179, 4.158333, 10.934811], [0.78158, 1.899967, 10.272144], [2.440904, -0.330355, 9.505731], [0.791829, 4.873122, 8.618503], [2.4471, 2.59818, 8.118535], [0.807049, 0.310598, 7.377888], [2.444871, 5.502735, 6.022842], [0.782348, 3.194152, 6.063912], [5.647848, 5.756893, 16.468726], [4.017638, 3.466577, 17.225194], [5.672743, 1.200726, 17.743824], [4.011238, -0.972069, 18.599658], [5.658629, 4.158843, 19.379964], [4.006341, 1.928065, 20.084074], [5.651925, -0.271932, 20.813216], [4.112265, 6.228933, 0.442558], [5.753417, 4.039447, 1.169885], [4.110174, 1.800998, 1.874669], [5.778741, 6.928613, 2.673442], [4.122351, 4.75805, 3.486916], [5.782571, 2.432942, 4.040072], [4.067422, 0.2222, 4.761374], [5.706093, 2.855679, 15.159496], [4.049677, 0.5217, 15.166162], [5.763111, 5.756905, 13.827954], [4.085771, 3.473378, 13.090809], [5.735732, 1.198691, 12.582507], [4.09311, 6.395312, 11.695273], [5.742813, 4.165825, 10.914685], [4.096657, 1.899349, 10.272125], [5.768038, -0.31788, 9.442283], [4.089567, 4.872721, 8.620341], [5.757225, 2.590429, 8.107029], [4.105731, 0.312663, 7.375107], [5.741852, 5.581303, 6.022006], [4.109812, 3.192925, 6.06338], [8.951963, 5.757117, 16.469031], [7.323289, 3.46532, 17.227989], [8.9797, 1.200404, 17.743325], [7.316173, -0.970745, 18.597316], [8.965195, 4.158648, 19.379924], [7.312153, 1.926704, 20.080642], [8.967022, -0.272183, 20.813374], [7.415687, 6.230192, 0.44003], [9.075252, 4.038503, 1.169584], [7.409992, 1.825976, 1.826408], [9.035716, 6.927251, 2.673365], [7.40864, 4.723645, 3.466336], [9.021552, 2.431096, 4.041716], [7.383251, 0.264996, 4.585921], [9.005418, 2.855054, 15.159156], [7.353024, 0.524338, 15.17316], [9.061932, 5.755617, 13.828839], [7.388856, 3.480228, 13.08419], [9.029304, 1.198661, 12.581959], [7.392559, 6.397618, 11.6701], [9.050098, 4.1661, 10.914748], [7.396488, 1.911602, 10.259602], [9.029403, -0.315667, 9.445689], [7.39913, 4.910033, 8.593457], [9.052606, 2.58905, 8.105291], [7.415844, 0.387751, 7.121456], [9.059839, 5.584162, 6.003724], [7.402081, 3.313895, 6.073346]]}, "relaxed_by_dft_angstrom": {"symbols": ["Ta", "Ta", "Ta", "Ta", "Ta", "Ta", "Ta", "Ta", "Ta", "Ta", "Ta", "Ta", "Ta", "Ta", "Ta", "Ta", "Ta", "Ta", "Ta", "Ta", "Ta", "Ta", "Ta", "Ta", "Ta", "Ta", "Ta", "Ta", "Ta", "Ta", "Ta", "Ta", "Ta", "Ta", "Ta", "Ta", "Ta", "Ta", "Ta", "Ta", "Ta", "Ta", "Ta", "Ta", "Ta", "Ta", "Ta", "Ta", "Ta", "Ta", "Ta", "Ta", "Ta", "Ta", "Ta", "Ta", "Ta", "Ta", "Ta", "Ta", "Ta", "Ta", "Ta", "Ta", "Ta", "Ta", "Ta", "Ta", "Ta", "Ru", "Ta", "Ta", "Ta", "Ta", "Ta", "Ta", "Ta", "Ta", "Ta", "Ta", "Ta", "Ta", "Ta", "Ta"], "cell": [[9.9156, 0.0, 0.0], [0.0, 7.390652, 0.0], [-0.110173, -1.354953, 21.16825]], "positions": [[2.367046, 5.724115, 16.458081], [0.721757, 3.439031, 17.234098], [2.374844, 1.178848, 17.746691], [0.719288, -0.991504, 18.589945], [2.366084, 4.142917, 19.388026], [0.713976, 1.912507, 20.087286], [2.363118, -0.281259, 20.809238], [0.818227, 6.211552, 0.441004], [2.467884, 4.017481, 1.173028], [0.803984, 1.783134, 1.870936], [2.462201, 6.914486, 2.658623], [0.79091, 4.752131, 3.495672], [2.45674, 2.48242, 4.025125], [0.800298, 0.211451, 4.769856], [2.393246, 2.836486, 15.171765], [0.740302, 0.514844, 15.157858], [2.418973, 5.770708, 13.820201], [0.758459, 3.49535, 13.108162], [2.412852, 1.221984, 12.58494], [0.758511, 6.422389, 11.694112], [2.421242, 4.182838, 10.945629], [0.76346, 1.926169, 10.277866], [2.426243, -0.309007, 9.507124], [0.770712, 4.892348, 8.623689], [2.432294, 2.625274, 8.145365], [0.780771, 0.337756, 7.368623], [2.445387, 5.490271, 6.043682], [0.796702, 3.158892, 6.069802], [5.674545, 5.724097, 16.456017], [4.028033, 3.439425, 17.234236], [5.678206, 1.176785, 17.740749], [4.020867, -0.991594, 18.590206], [5.667376, 4.148369, 19.384187], [4.015809, 1.912417, 20.087051], [5.662309, -0.286312, 20.804671], [4.12078, 6.21172, 0.440595], [5.76984, 4.02446, 1.167916], [4.126888, 1.783399, 1.870732], [5.790147, 6.930967, 2.663721], [4.127382, 4.751726, 3.49563], [5.793559, 2.448791, 4.026322], [4.115169, 0.213599, 4.768176], [5.704043, 2.84507, 15.165711], [4.047702, 0.515383, 15.157845], [5.725782, 5.78344, 13.812734], [4.066372, 3.495604, 13.108379], [5.722683, 1.228179, 12.579705], [4.077823, 6.422233, 11.694455], [5.728696, 4.188454, 10.929129], [4.08324, 1.925821, 10.278694], [5.754792, -0.287972, 9.440056], [4.089692, 4.892333, 8.624221], [5.737931, 2.634349, 8.124136], [4.080782, 0.335854, 7.365935], [5.745697, 5.542328, 6.036689], [4.093432, 3.157366, 6.068494], [8.975551, 5.723535, 16.456068], [7.332708, 3.435937, 17.243708], [8.986761, 1.176855, 17.741075], [7.327746, -0.990168, 18.584816], [8.980345, 4.148517, 19.383846], [7.322336, 1.917061, 20.076006], [8.979641, -0.286064, 20.804003], [7.427522, 6.222863, 0.444624], [9.081625, 4.024081, 1.167832], [7.424703, 1.82326, 1.806901], [9.05216, 6.930072, 2.662843], [7.418218, 4.717841, 3.452575], [9.036065, 2.446915, 4.02874], [7.415147, 0.29258, 4.563031], [8.998819, 2.843663, 15.165575], [7.351498, 0.516999, 15.165984], [9.028538, 5.781645, 13.813049], [7.370492, 3.506634, 13.1033], [9.018835, 1.228243, 12.578701], [7.376413, 6.42834, 11.663696], [9.029925, 4.188955, 10.929185], [7.381808, 1.936701, 10.260298], [9.01208, -0.287839, 9.438441], [7.387372, 4.940517, 8.583131], [9.042442, 2.634198, 8.123309], [7.385567, 0.427841, 7.093266], [9.057629, 5.545116, 6.034879], [7.402384, 3.269006, 6.066697]]}}, {"cell": "Σ5(210) tilt boundary with one Ru", "site": "interstitial, 10 neighbours at 2.50–3.26 Å and the next at 4.07", "energy_from_the_grain_eV": 0.288, "k_mesh": [3, 5, 2], "energy_eV": -841200.3933090698, "stress_GPa": [[-1.2585, -0.0017, -0.1997], [-0.0017, -0.2196, -0.0745], [-0.1997, -0.0745, -1.496]], "total_site_moment_bohr_magnetons": 0.0, "start_made_by": "relaxation in the learned potential PET-OMat", "start_angstrom": {"symbols": ["Ta", "Ta", "Ta", "Ta", "Ta", "Ta", "Ta", "Ta", "Ta", "Ta", "Ta", "Ta", "Ta", "Ta", "Ta", "Ta", "Ta", "Ta", "Ta", "Ta", "Ta", "Ta", "Ta", "Ta", "Ta", "Ta", "Ta", "Ta", "Ta", "Ta", "Ta", "Ta", "Ta", "Ta", "Ta", "Ta", "Ta", "Ta", "Ta", "Ta", "Ta", "Ta", "Ta", "Ta", "Ta", "Ta", "Ta", "Ta", "Ta", "Ta", "Ta", "Ta", "Ta", "Ta", "Ta", "Ta", "Ta", "Ta", "Ta", "Ta", "Ta", "Ta", "Ta", "Ta", "Ta", "Ta", "Ta", "Ta", "Ta", "Ta", "Ta", "Ta", "Ta", "Ta", "Ta", "Ta", "Ta", "Ta", "Ta", "Ta", "Ta", "Ta", "Ta", "Ta", "Ru"], "cell": [[9.9156, 0.0, 0.0], [0.0, 7.390652, 0.0], [-0.110173, -1.354953, 21.16825]], "positions": [[2.355205, 5.75336, 16.480358], [0.71375, 3.455948, 17.211143], [2.371543, 1.19136, 17.72433], [0.707081, -0.979185, 18.566168], [2.358095, 4.138048, 19.342372], [0.704086, 1.90477, 20.039566], [2.353975, -0.290057, 20.76713], [0.814426, 6.185292, 0.361874], [2.458531, 3.988872, 1.113008], [0.811808, 1.766188, 1.794885], [2.477351, 6.876059, 2.558565], [0.792348, 4.736641, 3.425748], [2.434753, 2.442645, 3.984714], [0.799233, 0.141816, 4.582102], [2.383441, 2.841427, 15.169533], [0.734741, 0.525244, 15.169752], [2.402946, 5.781074, 13.880509], [0.762548, 3.543357, 13.10866], [2.406868, 1.266382, 12.63576], [0.742122, 6.478646, 11.735536], [2.430221, 4.264862, 10.975565], [0.784584, 1.984214, 10.329578], [2.464675, -0.226842, 9.721415], [0.815322, 4.997155, 8.629346], [2.464626, 2.7434, 8.192194], [1.366502, 0.276822, 7.34011], [2.480069, 5.402705, 5.857995], [0.797769, 3.208948, 6.061737], [5.65968, 5.753825, 16.480487], [4.02387, 3.455006, 17.205448], [5.675119, 1.191891, 17.724253], [4.014205, -0.981605, 18.574644], [5.661601, 4.138377, 19.342286], [4.008141, 1.902507, 20.03854], [5.655333, -0.290057, 20.767085], [4.110118, 6.187251, 0.37069], [5.759092, 3.988852, 1.112956], [4.102556, 1.766824, 1.819229], [5.720842, 6.874664, 2.556808], [4.101054, 4.695418, 3.414933], [5.751048, 2.441922, 3.984805], [4.072656, 0.151969, 4.797854], [5.718493, 2.840792, 15.169365], [4.049341, 0.515289, 15.148709], [5.763468, 5.780205, 13.881158], [4.075822, 3.540984, 13.147855], [5.744326, 1.266259, 12.635908], [4.082133, 6.48146, 11.851565], [5.739251, 4.264808, 10.974124], [4.090593, 2.038869, 10.3859], [5.720533, -0.226572, 9.718767], [4.090429, 5.01322, 8.610207], [5.734021, 2.745405, 8.191716], [4.11651, 0.364796, 7.554263], [5.711983, 5.402922, 5.859652], [4.096175, 3.012848, 6.073247], [8.967129, 5.75377, 16.457564], [7.331994, 3.460503, 17.211004], [8.980183, 1.19089, 17.725884], [7.321476, -0.978822, 18.56571], [8.967628, 4.140613, 19.343253], [7.312285, 1.904768, 20.039339], [8.962345, -0.290757, 20.753645], [7.407041, 6.185089, 0.361427], [9.066592, 3.996154, 1.112692], [7.39328, 1.765969, 1.795418], [9.056881, 6.905298, 2.490754], [7.410855, 4.735284, 3.426231], [9.05185, 2.461374, 3.916243], [7.344401, 0.141383, 4.579439], [9.005695, 2.862778, 15.159026], [7.363257, 0.522797, 15.169907], [9.041949, 5.793632, 13.837755], [7.390129, 3.543484, 13.105058], [9.033333, 1.272118, 12.610274], [7.419735, 6.477558, 11.735608], [9.043337, 4.247034, 10.917191], [7.394945, 1.98411, 10.329199], [9.049422, -0.213887, 9.300149], [7.365553, 4.998577, 8.627744], [9.055993, 2.67282, 8.22294], [6.866533, 0.2812, 7.3351], [9.053151, 5.552152, 6.189272], [7.394554, 3.209625, 6.061058], [9.053678, 0.979907, 6.343134]]}, "relaxed_by_dft_angstrom": {"symbols": ["Ta", "Ta", "Ta", "Ta", "Ta", "Ta", "Ta", "Ta", "Ta", "Ta", "Ta", "Ta", "Ta", "Ta", "Ta", "Ta", "Ta", "Ta", "Ta", "Ta", "Ta", "Ta", "Ta", "Ta", "Ta", "Ta", "Ta", "Ta", "Ta", "Ta", "Ta", "Ta", "Ta", "Ta", "Ta", "Ta", "Ta", "Ta", "Ta", "Ta", "Ta", "Ta", "Ta", "Ta", "Ta", "Ta", "Ta", "Ta", "Ta", "Ta", "Ta", "Ta", "Ta", "Ta", "Ta", "Ta", "Ta", "Ta", "Ta", "Ta", "Ta", "Ta", "Ta", "Ta", "Ta", "Ta", "Ta", "Ta", "Ta", "Ta", "Ta", "Ta", "Ta", "Ta", "Ta", "Ta", "Ta", "Ta", "Ta", "Ta", "Ta", "Ta", "Ta", "Ta", "Ru"], "cell": [[9.9156, 0.0, 0.0], [0.0, 7.390652, 0.0], [-0.110173, -1.354953, 21.16825]], "positions": [[2.358106, 5.705631, 16.463518], [0.714595, 3.424451, 17.235347], [2.373535, 1.162511, 17.723928], [0.707896, -1.003596, 18.556539], [2.361659, 4.131678, 19.353531], [0.709072, 1.896633, 20.042362], [2.365525, -0.29743, 20.761735], [0.820095, 6.191219, 0.356694], [2.46951, 4.001653, 1.110924], [0.823431, 1.770646, 1.783493], [2.494714, 6.892569, 2.567571], [0.80869, 4.759232, 3.442098], [2.448703, 2.484153, 3.95559], [0.845089, 0.168522, 4.568451], [2.374666, 2.850487, 15.17946], [0.732743, 0.53477, 15.185792], [2.399852, 5.80537, 13.862927], [0.750418, 3.558024, 13.129823], [2.409967, 1.283169, 12.630253], [0.741831, 6.481437, 11.722082], [2.421171, 4.263928, 10.990136], [0.779623, 1.983482, 10.335599], [2.477577, -0.231248, 9.712995], [0.804673, 4.994852, 8.614133], [2.468257, 2.75872, 8.220223], [1.283406, 0.294967, 7.400021], [2.468681, 5.358607, 5.863518], [0.787111, 3.146366, 6.070303], [5.660251, 5.706449, 16.463083], [4.02199, 3.421673, 17.225572], [5.672736, 1.162908, 17.724125], [4.017525, -1.004434, 18.568378], [5.665153, 4.131963, 19.353867], [4.012915, 1.894649, 20.041581], [5.657567, -0.297848, 20.761835], [4.118024, 6.191341, 0.373191], [5.763987, 4.001573, 1.110956], [4.114665, 1.776225, 1.810587], [5.728162, 6.891349, 2.564883], [4.109283, 4.703089, 3.419582], [5.766589, 2.481264, 3.955064], [4.106514, 0.15824, 4.779198], [5.715355, 2.852129, 15.179318], [4.045064, 0.529818, 15.173871], [5.754503, 5.80587, 13.862825], [4.066913, 3.560316, 13.166664], [5.723848, 1.28287, 12.630299], [4.073145, 6.481458, 11.832806], [5.730268, 4.264637, 10.98859], [4.077974, 2.048692, 10.379785], [5.683827, -0.227917, 9.70759], [4.084635, 5.00007, 8.608074], [5.71022, 2.761011, 8.221388], [4.087028, 0.38907, 7.499445], [5.72872, 5.357513, 5.864878], [4.100952, 2.99369, 6.065441], [8.967983, 5.70672, 16.427843], [7.329053, 3.425495, 17.23582], [8.9805, 1.161664, 17.727314], [7.327421, -1.003498, 18.556554], [8.971574, 4.128468, 19.35277], [7.315939, 1.89649, 20.042152], [8.969511, -0.295185, 20.742037], [7.417247, 6.19063, 0.356212], [9.07428, 3.998209, 1.120039], [7.406411, 1.77049, 1.783558], [9.070833, 6.92931, 2.493979], [7.411287, 4.756949, 3.442084], [9.067012, 2.518031, 3.858315], [7.369419, 0.165101, 4.563321], [9.001976, 2.874712, 15.173468], [7.356512, 0.535408, 15.18902], [9.032648, 5.840632, 13.803819], [7.383533, 3.557407, 13.128275], [9.024532, 1.294942, 12.606187], [7.403, 6.480688, 11.720833], [9.033974, 4.250734, 10.924438], [7.37931, 1.985118, 10.335433], [9.03734, -0.218685, 9.341273], [7.365554, 4.998323, 8.613759], [9.044771, 2.695796, 8.270939], [6.884889, 0.30109, 7.385691], [9.055893, 5.520934, 6.129763], [7.409832, 3.147217, 6.068423], [9.051572, 0.971039, 6.308886]]}}], "run_times": ["r²SCAN equation of state in the DFT code (1 atoms): 13 s on 16 vCPUs (Intel Xeon).", "vibrations with the learned potential PET-OMat (128 atoms): 99 s on 16 vCPUs (AMD EPYC).", "search for sites, and vibrations, with the learned potential PET-OMat, 4 runs (80 to 128 atoms): 142 to 236 s each on 16 vCPUs (AMD EPYC).", "r²SCAN relaxation, 16 runs (80 to 128 atoms): 41 to 895 s each on 16 vCPUs (AMD EPYC, Intel Xeon).", "search for the boundary's structure with the learned potential PET-OMat, 3 runs (80 to 108 atoms): 35 to 61 s each on 16 vCPUs (AMD EPYC)."]}